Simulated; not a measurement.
{"material": "F in Pd at 700 K", "family": "solutes at the grain boundaries of liners, plugs and other chip metals", "design": {"metal": "Pd", "solute": "F", "kelvin": 700}, "subject": "A solute's segregation to high-angle grain boundaries of a metal", "method": "The DFT code: r²SCAN with PAW at 420 eV and Gaussian smearing of 0.2 eV, extrapolated to none, with spin where the host is Co, and a starting spin on solutes that may keep one. One solute lies in a crystal of 96 to 128 atoms, or at one of three high-angle boundaries in a periodic bicrystal of 80 to 112. The learned potential PET-OMat (or PET-MAD, for Ti, and for O and F in Co, Mo and W) picks up to four sites at each, and DFT relaxes them. The boundaries' widths, the harmonic vibrations and the thermal expansion come from such a potential. White and Coghlan's isotherm combines the sites. Each energy is corrected, from DFT's stress, for the strain that the cell would release if the grain could swell or the boundary widen. The boundary's stiffness is the potential's.", "check_against_measurements": {"summary": "No usable free energy of one solute was found measured in any of these metals, so the checks are on others. On fourteen pairs in Cu, Ni, Al, Pt and Nb, the change between two solutes was 0.28 eV off, against 0.46 for predicting no change, and on ten in Fe it was 0.55 against 0.35, mostly since P and S were 1.1 and 0.7 eV too strong, with nearly every large change in the right direction. The measured values were about 0.6 of ours, so the error grows with the strength. Four pairs in hcp metals were checked, which is too few for a verdict. Ca and Y in Mg (−0.37 and −0.25 eV) were near the −0.32 and −0.27 that we derived from single boundaries' profiles (Mouhib 2024, whose own value from the peak is about −0.16, and Robson 2016). Co and Cr in Zr were too strong by 1.2 and 0.5 eV, against tracer diffusion's −0.07 and 0 (Corvalán Moya 2007), and the cause is unchecked. In an as-grown Ru film, which needn't be at equilibrium, one impurity that segregates in our calculation wasn't enriched at the boundaries (Wang and co-workers). Nothing checks the deepest site or the added volume, and the clean boundaries' energies, which the reports print, failed a check against hot metals, by threefold in W and Mo.", "properties": {"free energy of segregation to the boundaries": {"bar": "unchecked", "least_change_taken_as_resolved": "0.7 eV"}}, "failed": {"a clean boundary's energy": "an error in a change of 0.60 in the logarithm, against a bar of 0.30 and 0.50 for predicting no change"}}, "limits": "Three ordered boundaries stand for a polycrystal's. The sites fill independently, so solutes neither attract nor repel one another, beyond their own images 5 to 10 Å away. Whether the solute would dissolve or precipitate isn't tested. A site is set aside if the boundary rebuilds around it and stays so without the solute. In the small cell one grain can slide about 1 Å towards a solute. Such sites are kept, and their number is rough. A solute with no preference comes out near −0.05 eV, since the sites that are counted can make several monolayers. The boundaries in Ti, hcp Co and Au include twins or other boundaries of low energy, since some that are more general rebuild in the potential. r²SCAN in the DFT code gives hcp Co a fault of −75 mJ/m², against a measured 27 (Korner 1983), and magnetises Pd, which is held nonmagnetic here. The causes are unchecked. A solute with spin starts from one state in each cell, and no lower one is sought. In test cells of non-magnetic metals, of which only Cu's had a grain boundary, other starts lowered none by more than 0.13 eV, except Co in Au (0.7 eV). At the twist boundaries of Ti and hcp Co, the k-mesh lacks some of the cell's symmetry along its long axis, which the DFT code may warn of. The effect wasn't measured.", "values": [{"property": "volume that one dissolved atom adds", "value": -3.049, "unit": "Å³"}, {"property": "free energy of segregation to the boundaries", "value": -0.724, "unit": "eV"}, {"property": "segregation energy at the deepest site that was calculated", "value": -0.946, "unit": "eV"}], "free_energy_of_segregation_eV_by_kelvin": {"400": -0.802, "500": -0.772, "600": -0.745, "700": -0.724, "800": -0.708, "900": -0.697}, "report": "Pd is fcc here, with a = 3.908 Å and a bulk modulus of 184 GPa.\nIn the grain, F (in place of one Pd, 12 neighbours at 2.65–2.83 Å and the next at 3.83) changes the volume by -3.05 Å³, or -20% of one Pd atom's. The learned potential PET-OMat relaxed that cell, and r²SCAN relaxed it further.\nThe energy to move one F from the grain to each site, without vibrations, so that a negative one attracts it. The learned potential PET-OMat picked and first relaxed these sites, and r²SCAN in the DFT code relaxed them further wherever its forces asked for that. A site's number names a place in that clean boundary, and is the same for every solute in this metal. Its count can take in other sites that are nearly alike.\n  Σ5(210) tilt, clean 0.96 J/m² at 0 K:\n    -0.95 eV, counted as 5.9 sites/nm² (interstitial, 5 neighbours at 2.19–2.44 Å and the next at 2.88)\n    -0.94 eV, counted as 5.9 sites/nm² (interstitial, 2 neighbours at 2.18–2.19 Å and the next at 2.57), with an unstable mode in the potential\n    -0.92 eV, counted as 11.7 sites/nm² (in place of one Pd, 0.6 Å from site 2, 3 neighbours at 2.12–2.48 Å and the next at 2.72)\n  Σ9(221) tilt, clean 0.80 J/m² at 0 K:\n    -0.65 eV, counted as 8.7 sites/nm² (interstitial, with like sites only 2.69 Å apart, 8 neighbours at 2.18–2.66 Å and the next at 3.35)\n    -0.64 eV, counted as 4.4 sites/nm² (in place of one Pd, 0.6 Å from site 2, with like sites only 2.76 Å apart, 1 neighbour at 2.09 Å and the next at 2.49)\n    -0.64 eV, counted as 8.7 sites/nm² (in place of one Pd, 0.8 Å from site 1, with like sites only 2.76 Å apart, 3 neighbours at 2.12–2.30 Å and the next at 2.82)\n  Σ5(100) twist, clean 0.73 J/m² at 0 K:\n    -0.58 eV, counted as 21.0 sites/nm² (in place of one Pd, 0.7 Å from site 1, with like sites only 2.55 Å apart, 4 neighbours at 2.14–2.50 Å and the next at 2.89)\n    -0.46 eV, counted as 21.0 sites/nm² (interstitial, with like sites only 2.60 Å apart, 6 neighbours at 2.15–2.72 Å and the next at 3.15)\n    -0.33 eV, counted as 10.5 sites/nm² (interstitial, with like sites only 2.77 Å apart, 8 neighbours at 2.20–2.63 Å and the next at 3.10)\nTo the three boundaries together, at 700 K and a quarter of a monolayer, the free energy of segregation is -0.72 eV. It would be -0.87 without the vibrations and thermal expansion, which are the learned potential's, on the structures that it relaxed.", "cells": [{"cell": "clean grain", "k_mesh": [6, 6, 6], "energy_eV": -754458.8097940629, "stress_GPa": [[-0.1881, 0.0, 0.0], [0.0, -0.1881, -0.0], [0.0, -0.0, -0.1881]], "total_site_moment_bohr_magnetons": 0.0, "start_made_by": "the ideal lattice", "start_angstrom": {"symbols": ["Pd", "Pd", "Pd", "Pd", "Pd", "Pd", "Pd", "Pd", "Pd", "Pd", "Pd", "Pd", "Pd", "Pd", "Pd", "Pd", "Pd", "Pd", "Pd", "Pd", "Pd", "Pd", "Pd", "Pd", "Pd", "Pd", "Pd", "Pd", "Pd", "Pd", "Pd", "Pd", "Pd", "Pd", "Pd", "Pd", "Pd", "Pd", "Pd", "Pd", "Pd", "Pd", "Pd", "Pd", "Pd", "Pd", "Pd", "Pd", "Pd", "Pd", "Pd", "Pd", "Pd", "Pd", "Pd", "Pd", "Pd", "Pd", "Pd", "Pd", "Pd", "Pd", "Pd", "Pd", "Pd", "Pd", "Pd", "Pd", "Pd", "Pd", "Pd", "Pd", "Pd", "Pd", "Pd", "Pd", "Pd", "Pd", "Pd", "Pd", "Pd", "Pd", "Pd", "Pd", "Pd", "Pd", "Pd", "Pd", "Pd", "Pd", "Pd", "Pd", "Pd", "Pd", "Pd", "Pd", "Pd", "Pd", "Pd", "Pd", "Pd", "Pd", "Pd", "Pd", "Pd", "Pd", "Pd", "Pd"], "cell": [[11.7243, 0.0, 0.0], [0.0, 11.7243, 0.0], [0.0, 0.0, 11.7243]], "positions": [[0.0, 0.0, 0.0], [0.0, 1.95405, 1.95405], [1.95405, 0.0, 1.95405], [1.95405, 1.95405, 0.0], [0.0, 0.0, 3.9081], [0.0, 1.95405, 5.86215], [1.95405, 0.0, 5.86215], [1.95405, 1.95405, 3.9081], [0.0, 0.0, 7.8162], [0.0, 1.95405, 9.77025], [1.95405, 0.0, 9.77025], [1.95405, 1.95405, 7.8162], [0.0, 3.9081, 0.0], [0.0, 5.86215, 1.95405], [1.95405, 3.9081, 1.95405], [1.95405, 5.86215, 0.0], [0.0, 3.9081, 3.9081], [0.0, 5.86215, 5.86215], [1.95405, 3.9081, 5.86215], [1.95405, 5.86215, 3.9081], [0.0, 3.9081, 7.8162], [0.0, 5.86215, 9.77025], [1.95405, 3.9081, 9.77025], [1.95405, 5.86215, 7.8162], [0.0, 7.8162, 0.0], [0.0, 9.77025, 1.95405], [1.95405, 7.8162, 1.95405], [1.95405, 9.77025, 0.0], [0.0, 7.8162, 3.9081], [0.0, 9.77025, 5.86215], [1.95405, 7.8162, 5.86215], [1.95405, 9.77025, 3.9081], [0.0, 7.8162, 7.8162], [0.0, 9.77025, 9.77025], [1.95405, 7.8162, 9.77025], [1.95405, 9.77025, 7.8162], [3.9081, 0.0, 0.0], [3.9081, 1.95405, 1.95405], [5.86215, 0.0, 1.95405], [5.86215, 1.95405, 0.0], [3.9081, 0.0, 3.9081], [3.9081, 1.95405, 5.86215], [5.86215, 0.0, 5.86215], [5.86215, 1.95405, 3.9081], [3.9081, 0.0, 7.8162], [3.9081, 1.95405, 9.77025], [5.86215, 0.0, 9.77025], [5.86215, 1.95405, 7.8162], [3.9081, 3.9081, 0.0], [3.9081, 5.86215, 1.95405], [5.86215, 3.9081, 1.95405], [5.86215, 5.86215, 0.0], [3.9081, 3.9081, 3.9081], [3.9081, 5.86215, 5.86215], [5.86215, 3.9081, 5.86215], [5.86215, 5.86215, 3.9081], [3.9081, 3.9081, 7.8162], [3.9081, 5.86215, 9.77025], [5.86215, 3.9081, 9.77025], [5.86215, 5.86215, 7.8162], [3.9081, 7.8162, 0.0], [3.9081, 9.77025, 1.95405], [5.86215, 7.8162, 1.95405], [5.86215, 9.77025, 0.0], [3.9081, 7.8162, 3.9081], [3.9081, 9.77025, 5.86215], [5.86215, 7.8162, 5.86215], [5.86215, 9.77025, 3.9081], [3.9081, 7.8162, 7.8162], [3.9081, 9.77025, 9.77025], [5.86215, 7.8162, 9.77025], [5.86215, 9.77025, 7.8162], [7.8162, 0.0, 0.0], [7.8162, 1.95405, 1.95405], [9.77025, 0.0, 1.95405], [9.77025, 1.95405, 0.0], [7.8162, 0.0, 3.9081], [7.8162, 1.95405, 5.86215], [9.77025, 0.0, 5.86215], [9.77025, 1.95405, 3.9081], [7.8162, 0.0, 7.8162], [7.8162, 1.95405, 9.77025], [9.77025, 0.0, 9.77025], [9.77025, 1.95405, 7.8162], [7.8162, 3.9081, 0.0], [7.8162, 5.86215, 1.95405], [9.77025, 3.9081, 1.95405], [9.77025, 5.86215, 0.0], [7.8162, 3.9081, 3.9081], [7.8162, 5.86215, 5.86215], [9.77025, 3.9081, 5.86215], [9.77025, 5.86215, 3.9081], [7.8162, 3.9081, 7.8162], [7.8162, 5.86215, 9.77025], [9.77025, 3.9081, 9.77025], [9.77025, 5.86215, 7.8162], [7.8162, 7.8162, 0.0], [7.8162, 9.77025, 1.95405], [9.77025, 7.8162, 1.95405], [9.77025, 9.77025, 0.0], [7.8162, 7.8162, 3.9081], [7.8162, 9.77025, 5.86215], [9.77025, 7.8162, 5.86215], [9.77025, 9.77025, 3.9081], [7.8162, 7.8162, 7.8162], [7.8162, 9.77025, 9.77025], [9.77025, 7.8162, 9.77025], [9.77025, 9.77025, 7.8162]]}, "relaxed_by_dft_angstrom": {"symbols": ["Pd", "Pd", "Pd", "Pd", "Pd", "Pd", "Pd", "Pd", "Pd", "Pd", "Pd", "Pd", "Pd", "Pd", "Pd", "Pd", "Pd", "Pd", "Pd", "Pd", "Pd", "Pd", "Pd", "Pd", "Pd", "Pd", "Pd", "Pd", "Pd", "Pd", "Pd", "Pd", "Pd", "Pd", "Pd", "Pd", "Pd", "Pd", "Pd", "Pd", "Pd", "Pd", "Pd", "Pd", "Pd", "Pd", "Pd", "Pd", "Pd", "Pd", "Pd", "Pd", "Pd", "Pd", "Pd", "Pd", "Pd", "Pd", "Pd", "Pd", "Pd", "Pd", "Pd", "Pd", "Pd", "Pd", "Pd", "Pd", "Pd", "Pd", "Pd", "Pd", "Pd", "Pd", "Pd", "Pd", "Pd", "Pd", "Pd", "Pd", "Pd", "Pd", "Pd", "Pd", "Pd", "Pd", "Pd", "Pd", "Pd", "Pd", "Pd", "Pd", "Pd", "Pd", "Pd", "Pd", "Pd", "Pd", "Pd", "Pd", "Pd", "Pd", "Pd", "Pd", "Pd", "Pd", "Pd", "Pd"], "cell": [[11.7243, 0.0, 0.0], [0.0, 11.7243, 0.0], [0.0, 0.0, 11.7243]], "positions": [[0.0, 0.0, 0.0], [0.0, 1.95405, 1.95405], [1.95405, 0.0, 1.95405], [1.95405, 1.95405, 0.0], [0.0, 0.0, 3.9081], [0.0, 1.95405, 5.86215], [1.95405, 0.0, 5.86215], [1.95405, 1.95405, 3.9081], [0.0, 0.0, 7.8162], [0.0, 1.95405, 9.77025], [1.95405, 0.0, 9.77025], [1.95405, 1.95405, 7.8162], [0.0, 3.9081, 0.0], [0.0, 5.86215, 1.95405], [1.95405, 3.9081, 1.95405], [1.95405, 5.86215, 0.0], [0.0, 3.9081, 3.9081], [0.0, 5.86215, 5.86215], [1.95405, 3.9081, 5.86215], [1.95405, 5.86215, 3.9081], [0.0, 3.9081, 7.8162], [0.0, 5.86215, 9.77025], [1.95405, 3.9081, 9.77025], [1.95405, 5.86215, 7.8162], [0.0, 7.8162, 0.0], [0.0, 9.77025, 1.95405], [1.95405, 7.8162, 1.95405], [1.95405, 9.77025, 0.0], [0.0, 7.8162, 3.9081], [0.0, 9.77025, 5.86215], [1.95405, 7.8162, 5.86215], [1.95405, 9.77025, 3.9081], [0.0, 7.8162, 7.8162], [0.0, 9.77025, 9.77025], [1.95405, 7.8162, 9.77025], [1.95405, 9.77025, 7.8162], [3.9081, 0.0, 0.0], [3.9081, 1.95405, 1.95405], [5.86215, 0.0, 1.95405], [5.86215, 1.95405, 0.0], [3.9081, 0.0, 3.9081], [3.9081, 1.95405, 5.86215], [5.86215, 0.0, 5.86215], [5.86215, 1.95405, 3.9081], [3.9081, 0.0, 7.8162], [3.9081, 1.95405, 9.77025], [5.86215, 0.0, 9.77025], [5.86215, 1.95405, 7.8162], [3.9081, 3.9081, 0.0], [3.9081, 5.86215, 1.95405], [5.86215, 3.9081, 1.95405], [5.86215, 5.86215, 0.0], [3.9081, 3.9081, 3.9081], [3.9081, 5.86215, 5.86215], [5.86215, 3.9081, 5.86215], [5.86215, 5.86215, 3.9081], [3.9081, 3.9081, 7.8162], [3.9081, 5.86215, 9.77025], [5.86215, 3.9081, 9.77025], [5.86215, 5.86215, 7.8162], [3.9081, 7.8162, 0.0], [3.9081, 9.77025, 1.95405], [5.86215, 7.8162, 1.95405], [5.86215, 9.77025, 0.0], [3.9081, 7.8162, 3.9081], [3.9081, 9.77025, 5.86215], [5.86215, 7.8162, 5.86215], [5.86215, 9.77025, 3.9081], [3.9081, 7.8162, 7.8162], [3.9081, 9.77025, 9.77025], [5.86215, 7.8162, 9.77025], [5.86215, 9.77025, 7.8162], [7.8162, 0.0, 0.0], [7.8162, 1.95405, 1.95405], [9.77025, 0.0, 1.95405], [9.77025, 1.95405, 0.0], [7.8162, 0.0, 3.9081], [7.8162, 1.95405, 5.86215], [9.77025, 0.0, 5.86215], [9.77025, 1.95405, 3.9081], [7.8162, 0.0, 7.8162], [7.8162, 1.95405, 9.77025], [9.77025, 0.0, 9.77025], [9.77025, 1.95405, 7.8162], [7.8162, 3.9081, 0.0], [7.8162, 5.86215, 1.95405], [9.77025, 3.9081, 1.95405], [9.77025, 5.86215, 0.0], [7.8162, 3.9081, 3.9081], [7.8162, 5.86215, 5.86215], [9.77025, 3.9081, 5.86215], [9.77025, 5.86215, 3.9081], [7.8162, 3.9081, 7.8162], [7.8162, 5.86215, 9.77025], [9.77025, 3.9081, 9.77025], [9.77025, 5.86215, 7.8162], [7.8162, 7.8162, 0.0], [7.8162, 9.77025, 1.95405], [9.77025, 7.8162, 1.95405], [9.77025, 9.77025, 0.0], [7.8162, 7.8162, 3.9081], [7.8162, 9.77025, 5.86215], [9.77025, 7.8162, 5.86215], [9.77025, 9.77025, 3.9081], [7.8162, 7.8162, 7.8162], [7.8162, 9.77025, 9.77025], [9.77025, 7.8162, 9.77025], [9.77025, 9.77025, 7.8162]]}}, {"cell": "grain with one F", "site": "in place of one Pd, 12 neighbours at 2.65–2.83 Å and the next at 3.83", "energy_from_the_grain_eV": 0.0, "k_mesh": [6, 6, 6], "energy_eV": -748280.0772560422, "stress_GPa": [[0.1609, -0.0025, -0.0025], [-0.0025, 0.1609, 0.0025], [-0.0025, 0.0025, 0.1609]], "total_site_moment_bohr_magnetons": 0.0, "start_made_by": "relaxation in the learned potential PET-OMat", "start_angstrom": {"symbols": ["F", "Pd", "Pd", "Pd", "Pd", "Pd", "Pd", "Pd", "Pd", "Pd", "Pd", "Pd", "Pd", "Pd", "Pd", "Pd", "Pd", "Pd", "Pd", "Pd", "Pd", "Pd", "Pd", "Pd", "Pd", "Pd", "Pd", "Pd", "Pd", "Pd", "Pd", "Pd", "Pd", "Pd", "Pd", "Pd", "Pd", "Pd", "Pd", "Pd", "Pd", "Pd", "Pd", "Pd", "Pd", "Pd", "Pd", "Pd", "Pd", "Pd", "Pd", "Pd", "Pd", "Pd", "Pd", "Pd", "Pd", "Pd", "Pd", "Pd", "Pd", "Pd", "Pd", "Pd", "Pd", "Pd", "Pd", "Pd", "Pd", "Pd", "Pd", "Pd", "Pd", "Pd", "Pd", "Pd", "Pd", "Pd", "Pd", "Pd", "Pd", "Pd", "Pd", "Pd", "Pd", "Pd", "Pd", "Pd", "Pd", "Pd", "Pd", "Pd", "Pd", "Pd", "Pd", "Pd", "Pd", "Pd", "Pd", "Pd", "Pd", "Pd", "Pd", "Pd", "Pd", "Pd", "Pd", "Pd"], "cell": [[11.7243, 0.0, 0.0], [0.0, 11.7243, 0.0], [0.0, 0.0, 11.7243]], "positions": [[0.30042, -0.296777, -0.293505], [0.001255, 1.932784, 1.936056], [1.94525, 0.007105, 1.962924], [1.94525, 1.959651, 0.010377], [-0.001105, 0.004748, 3.907016], [-0.00527, 1.958904, 5.870678], [1.949634, 0.009258, 5.872973], [1.9434, 1.958917, 3.912477], [-0.002456, 0.006099, 7.832877], [-0.003462, 1.959651, 9.785965], [1.982064, 0.017449, 9.749151], [1.946425, 1.972547, 7.822346], [-0.001105, 3.903743, 0.008021], [-0.00527, 5.867405, 1.962176], [1.9434, 3.909205, 1.962189], [1.949634, 5.869701, 0.012531], [-0.006235, 3.91368, 3.916953], [-0.007953, 5.872273, 5.875545], [1.947983, 3.915325, 5.86799], [1.947983, 5.864718, 3.918598], [-0.007184, 3.920183, 7.823383], [-0.005615, 5.869701, 9.781581], [1.948569, 3.915727, 9.782646], [1.95133, 5.866904, 7.824351], [-0.002456, 7.829605, 0.009372], [-0.003462, 9.782692, 1.962924], [1.946425, 7.819073, 1.97582], [1.982064, 9.745879, 0.020721], [-0.007184, 7.82011, 3.923455], [-0.005615, 9.778308, 5.872973], [1.95133, 7.821078, 5.870177], [1.948569, 9.779374, 3.919], [-0.009019, 7.823868, 7.82714], [-0.013806, 9.745879, 9.749151], [1.956321, 7.816207, 9.774894], [1.956321, 9.771621, 7.81948], [3.898338, 0.006099, 0.009372], [3.899492, 1.957139, 1.960412], [5.860537, 0.008912, 1.962176], [5.860537, 1.958904, 0.012185], [3.907832, 0.010827, 3.923455], [3.903226, 1.965652, 5.870193], [5.85567, 0.011596, 5.875545], [5.862243, 1.96061, 3.913088], [3.904075, 0.012662, 7.82714], [3.90887, 1.972547, 9.784791], [5.858242, 0.009258, 9.781581], [5.861022, 1.965652, 7.82799], [3.907832, 3.920183, 0.014099], [3.903226, 5.866921, 1.968925], [5.862243, 3.909815, 1.963883], [5.85567, 5.872273, 0.014868], [3.904119, 3.910944, 3.914216], [3.907538, 5.864962, 5.868235], [5.863469, 3.91203, 5.867747], [5.863469, 5.864474, 3.915302], [3.906874, 3.916879, 7.824342], [3.906865, 5.866904, 9.779886], [5.863225, 3.915325, 9.783232], [5.86298, 5.864962, 7.823678], [3.904075, 7.823868, 0.015934], [3.90887, 9.781518, 1.97582], [5.861022, 7.824717, 1.968925], [5.858242, 9.778308, 0.012531], [3.906874, 7.821069, 3.920151], [3.906865, 9.776613, 5.870177], [5.86298, 7.820405, 5.868235], [5.863225, 9.779959, 3.918598], [3.910475, 7.817467, 7.82074], [3.911736, 9.771621, 9.774894], [5.861039, 7.821078, 9.779886], [5.861039, 9.776613, 7.824351], [7.8242, 0.004748, 0.008021], [7.826493, 1.950978, 1.954251], [9.795159, 0.002388, 1.936056], [9.795159, 1.932784, 0.00566], [7.814263, 0.009878, 3.916953], [7.818128, 1.96061, 5.868973], [9.769039, 0.008912, 5.870678], [9.776965, 1.950978, 3.904723], [7.80776, 0.010827, 7.823383], [7.818738, 1.958917, 9.787815], [9.768292, 0.007105, 9.785965], [9.770804, 1.957139, 7.831723], [7.814263, 3.91368, 0.013151], [7.818128, 5.8657, 1.963883], [9.776965, 3.90145, 1.954251], [9.769039, 5.867405, 0.012185], [7.820713, 3.90723, 3.910503], [7.815913, 5.864474, 5.867747], [9.767333, 3.909815, 5.868973], [9.767333, 5.8657, 3.913088], [7.816999, 3.910944, 7.827096], [7.812618, 5.864718, 9.783232], [9.769026, 3.909205, 9.787815], [9.762291, 5.866921, 7.82799], [7.80776, 7.82011, 0.014099], [7.818738, 9.784543, 1.962189], [9.770804, 7.828451, 1.960412], [9.768292, 9.782692, 0.010377], [7.816999, 7.823823, 3.914216], [7.812618, 9.779959, 5.86799], [9.762291, 7.824717, 5.870193], [9.769026, 9.784543, 3.912477], [7.811064, 7.821069, 7.824342], [7.812215, 9.779374, 9.782646], [9.755396, 7.819073, 9.784791], [9.755396, 9.781518, 7.822346]]}, "relaxed_by_dft_angstrom": {"symbols": ["F", "Pd", "Pd", "Pd", "Pd", "Pd", "Pd", "Pd", "Pd", "Pd", "Pd", "Pd", "Pd", "Pd", "Pd", "Pd", "Pd", "Pd", "Pd", "Pd", "Pd", "Pd", "Pd", "Pd", "Pd", "Pd", "Pd", "Pd", "Pd", "Pd", "Pd", "Pd", "Pd", "Pd", "Pd", "Pd", "Pd", "Pd", "Pd", "Pd", "Pd", "Pd", "Pd", "Pd", "Pd", "Pd", "Pd", "Pd", "Pd", "Pd", "Pd", "Pd", "Pd", "Pd", "Pd", "Pd", "Pd", "Pd", "Pd", "Pd", "Pd", "Pd", "Pd", "Pd", "Pd", "Pd", "Pd", "Pd", "Pd", "Pd", "Pd", "Pd", "Pd", "Pd", "Pd", "Pd", "Pd", "Pd", "Pd", "Pd", "Pd", "Pd", "Pd", "Pd", "Pd", "Pd", "Pd", "Pd", "Pd", "Pd", "Pd", "Pd", "Pd", "Pd", "Pd", "Pd", "Pd", "Pd", "Pd", "Pd", "Pd", "Pd", "Pd", "Pd", "Pd", "Pd", "Pd", "Pd"], "cell": [[11.7243, 0.0, 0.0], [0.0, 11.7243, 0.0], [0.0, 0.0, 11.7243]], "positions": [[0.068745, -0.065102, -0.061829], [0.000962, 1.936423, 1.939696], [1.939808, 0.002945, 1.946025], [1.939808, 1.942752, 0.006217], [0.000446, 0.003197, 3.907895], [-0.000397, 1.956791, 5.869367], [1.953476, 0.004005, 5.869331], [1.947968, 1.953603, 3.908427], [0.000436, 0.003207, 7.829015], [0.000698, 1.942752, 9.791408], [1.943904, 0.002268, 9.787311], [1.950256, 1.955307, 7.828251], [0.000446, 3.904622, 0.006469], [-0.000397, 5.866094, 1.960063], [1.947968, 3.905154, 1.956876], [1.953476, 5.866058, 0.007278], [-0.000953, 3.909443, 3.912716], [-0.001246, 5.866646, 5.869919], [1.952382, 3.910229, 5.868492], [1.952382, 5.865219, 3.913502], [-0.000968, 3.910149, 7.825693], [-0.000363, 5.866058, 9.777739], [1.950298, 3.906952, 9.780917], [1.953925, 5.865135, 7.823689], [0.000436, 7.825743, 0.00648], [0.000698, 9.788135, 1.946025], [1.950256, 7.824978, 1.95858], [1.943904, 9.784039, 0.005541], [-0.000968, 7.82242, 3.913422], [-0.000363, 9.774467, 5.869331], [1.953925, 7.820416, 5.868408], [1.950298, 9.777644, 3.910224], [-0.000751, 7.821569, 7.824841], [0.001374, 9.784039, 9.787311], [1.952353, 7.822945, 9.778862], [1.952353, 9.775589, 7.826218], [3.9022, 0.003207, 0.00648], [3.901478, 1.953668, 1.95694], [5.861849, 0.00404, 1.960063], [5.861849, 1.956791, 0.007313], [3.905522, 0.004611, 3.913422], [3.906089, 1.95827, 5.868419], [5.861297, 0.004889, 5.869919], [5.862913, 1.956789, 3.912083], [3.906374, 0.004394, 7.824841], [3.902965, 1.955307, 9.78096], [5.861884, 0.004005, 9.777739], [5.862796, 1.95827, 7.825127], [3.905522, 3.910149, 0.007883], [3.906089, 5.865147, 1.961543], [5.862913, 3.908811, 1.960062], [5.861297, 5.866646, 0.008161], [3.90495, 3.907928, 3.911201], [3.909117, 5.864135, 5.867408], [5.863833, 3.910439, 5.867382], [5.863833, 5.86411, 3.913712], [3.906232, 3.909068, 7.824984], [3.907527, 5.865135, 9.77729], [5.862724, 3.910229, 9.778833], [5.863808, 5.864135, 7.822099], [3.906374, 7.821569, 0.007667], [3.902965, 9.777687, 1.95858], [5.862796, 7.821854, 1.961543], [5.861884, 9.774467, 0.007278], [3.906232, 7.821711, 3.912341], [3.907527, 9.774017, 5.868408], [5.863808, 7.818826, 5.867408], [5.862724, 9.775561, 3.913502], [3.907524, 7.820419, 7.823691], [3.904997, 9.775589, 9.778862], [5.862808, 7.820416, 9.77729], [5.862808, 9.774017, 7.823689], [7.823321, 0.003197, 0.006469], [7.825003, 1.951127, 1.9544], [9.79152, 0.002681, 1.939696], [9.79152, 1.936423, 0.005954], [7.818499, 0.004595, 3.912716], [7.819132, 1.956789, 5.868303], [9.771152, 0.00404, 5.869367], [9.776816, 1.951127, 3.906212], [7.817793, 0.004611, 7.825693], [7.822789, 1.953603, 9.783247], [9.785191, 0.002945, 9.791408], [9.774275, 1.953668, 7.829738], [7.818499, 3.909443, 0.007868], [7.819132, 5.86503, 1.960062], [9.776816, 3.902939, 1.9544], [9.771152, 5.866094, 0.007313], [7.821513, 3.906429, 3.909702], [7.817504, 5.86411, 5.867382], [9.771154, 3.908811, 5.868303], [9.771154, 5.86503, 3.912083], [7.820015, 3.907928, 7.826265], [7.817714, 5.865219, 9.778833], [9.77434, 3.905154, 9.783247], [9.769673, 5.865147, 7.825127], [7.817793, 7.82242, 0.007883], [7.822789, 9.779975, 1.956876], [9.774275, 7.826465, 1.95694], [9.785191, 9.788135, 0.006217], [7.820015, 7.822993, 3.911201], [7.817714, 9.775561, 5.868492], [9.769673, 7.821854, 5.868419], [9.77434, 9.779975, 3.908427], [7.818875, 7.821711, 7.824984], [7.820991, 9.777644, 9.780917], [9.772636, 7.824978, 9.78096], [9.772636, 9.777687, 7.828251]]}}, {"cell": "clean Σ5(210) tilt boundary", "k_mesh": [4, 4, 2], "energy_eV": -614736.0621304845, "stress_GPa": [[2.4553, -0.009, 0.0613], [-0.009, 2.2455, 0.0176], [0.0613, 0.0176, -0.5007]], "total_site_moment_bohr_magnetons": 0.0, "start_made_by": "relaxation in the learned potential PET-OMat", "start_angstrom": {"symbols": ["Pd", "Pd", "Pd", "Pd", "Pd", "Pd", "Pd", "Pd", "Pd", "Pd", "Pd", "Pd", "Pd", "Pd", "Pd", "Pd", "Pd", "Pd", "Pd", "Pd", "Pd", "Pd", "Pd", "Pd", "Pd", "Pd", "Pd", "Pd", "Pd", "Pd", "Pd", "Pd", "Pd", "Pd", "Pd", "Pd", "Pd", "Pd", "Pd", "Pd", "Pd", "Pd", "Pd", "Pd", "Pd", "Pd", "Pd", "Pd", "Pd", "Pd", "Pd", "Pd", "Pd", "Pd", "Pd", "Pd", "Pd", "Pd", "Pd", "Pd", "Pd", "Pd", "Pd", "Pd", "Pd", "Pd", "Pd", "Pd", "Pd", "Pd", "Pd", "Pd", "Pd", "Pd", "Pd", "Pd", "Pd", "Pd", "Pd", "Pd", "Pd", "Pd", "Pd", "Pd", "Pd", "Pd", "Pd", "Pd"], "cell": [[7.8162, 0.0, 0.0], [0.0, 8.738777, 0.0], [-1.921483, 1.092347, 19.982565]], "positions": [[0.003328, 1.117722, 15.437052], [1.962753, 2.862383, 16.657819], [0.008077, 4.580934, 17.268816], [0.009167, 1.916829, 18.228467], [1.964155, 3.718393, 19.146506], [5.872721, 1.090583, 19.993841], [1.932519, 1.739813, 0.858611], [3.887507, 3.541377, 1.77665], [3.888597, 0.877273, 2.736301], [1.933921, 2.595823, 3.347298], [1.939297, 8.709873, 4.568064], [1.952086, 2.765202, 14.203869], [3.906492, 4.481781, 13.620165], [-0.002989, 1.815455, 12.638717], [1.949822, 3.610019, 11.7161], [1.949211, 0.979267, 10.899016], [-0.005713, 2.729103, 10.002558], [1.947464, 4.47894, 9.1061], [1.946852, 1.848188, 8.289016], [3.899663, 3.642751, 7.3664], [-0.009818, 0.976425, 6.384951], [1.944588, 2.693004, 5.801248], [1.957378, 5.48711, 15.437052], [3.916803, 7.231772, 16.657819], [1.962127, 8.950322, 17.268816], [1.963217, 6.286218, 18.228467], [3.918205, 8.087782, 19.146506], [0.010571, 5.459971, 19.993841], [3.886569, 6.109202, 0.858611], [5.841557, 7.910766, 1.77665], [5.842647, 5.246661, 2.736301], [3.887971, 6.965212, 3.347298], [3.893347, 4.340485, 4.568064], [3.906136, 7.134591, 14.203869], [5.860542, 8.85117, 13.620165], [1.951061, 6.184844, 12.638717], [3.903872, 7.979407, 11.7161], [3.903261, 5.348656, 10.899016], [1.948337, 7.098492, 10.002558], [3.901514, 8.848328, 9.1061], [3.900902, 6.217576, 8.289016], [5.853713, 8.01214, 7.3664], [1.944232, 5.345814, 6.384951], [3.898638, 7.062393, 5.801248], [3.911428, 1.117722, 15.437052], [5.870853, 2.862383, 16.657819], [3.916177, 4.580934, 17.268816], [3.917267, 1.916829, 18.228467], [5.872255, 3.718393, 19.146506], [1.964621, 1.090583, 19.993841], [5.840619, 1.739813, 0.858611], [-0.020593, 3.541377, 1.77665], [-0.019503, 0.877273, 2.736301], [5.842021, 2.595823, 3.347298], [5.847397, 8.709873, 4.568064], [5.860186, 2.765202, 14.203869], [-0.001608, 4.481781, 13.620165], [3.905111, 1.815455, 12.638717], [5.857922, 3.610019, 11.7161], [5.857311, 0.979267, 10.899016], [3.902387, 2.729103, 10.002558], [5.855564, 4.47894, 9.1061], [5.854952, 1.848188, 8.289016], [-0.008437, 3.642751, 7.3664], [3.898282, 0.976425, 6.384951], [5.852688, 2.693004, 5.801248], [5.865478, 5.48711, 15.437052], [0.008703, 7.231772, 16.657819], [5.870227, 8.950322, 17.268816], [5.871317, 6.286218, 18.228467], [0.010105, 8.087782, 19.146506], [3.918671, 5.459971, 19.993841], [-0.021531, 6.109202, 0.858611], [1.933457, 7.910766, 1.77665], [1.934547, 5.246661, 2.736301], [-0.020129, 6.965212, 3.347298], [-0.014753, 4.340485, 4.568064], [-0.001964, 7.134591, 14.203869], [1.952442, 8.85117, 13.620165], [5.859161, 6.184844, 12.638717], [-0.004228, 7.979407, 11.7161], [-0.004839, 5.348656, 10.899016], [5.856437, 7.098492, 10.002558], [-0.006586, 8.848328, 9.1061], [-0.007198, 6.217576, 8.289016], [1.945613, 8.01214, 7.3664], [5.852332, 5.345814, 6.384951], [-0.009462, 7.062393, 5.801248]]}, "relaxed_by_dft_angstrom": {"symbols": ["Pd", "Pd", "Pd", "Pd", "Pd", "Pd", "Pd", "Pd", "Pd", "Pd", "Pd", "Pd", "Pd", "Pd", "Pd", "Pd", "Pd", "Pd", "Pd", "Pd", "Pd", "Pd", "Pd", "Pd", "Pd", "Pd", "Pd", "Pd", "Pd", "Pd", "Pd", "Pd", "Pd", "Pd", "Pd", "Pd", "Pd", "Pd", "Pd", "Pd", "Pd", "Pd", "Pd", "Pd", "Pd", "Pd", "Pd", "Pd", "Pd", "Pd", "Pd", "Pd", "Pd", "Pd", "Pd", "Pd", "Pd", "Pd", "Pd", "Pd", "Pd", "Pd", "Pd", "Pd", "Pd", "Pd", "Pd", "Pd", "Pd", "Pd", "Pd", "Pd", "Pd", "Pd", "Pd", "Pd", "Pd", "Pd", "Pd", "Pd", "Pd", "Pd", "Pd", "Pd", "Pd", "Pd", "Pd", "Pd"], "cell": [[7.8162, 0.0, 0.0], [0.0, 8.738777, 0.0], [-1.921483, 1.092347, 19.982565]], "positions": [[0.003328, 1.117722, 15.437052], [1.962753, 2.862383, 16.657819], [0.008077, 4.580934, 17.268816], [0.009167, 1.916829, 18.228467], [1.964155, 3.718393, 19.146506], [5.872721, 1.090583, 19.993841], [1.932519, 1.739813, 0.858611], [3.887507, 3.541377, 1.77665], [3.888597, 0.877273, 2.736301], [1.933921, 2.595823, 3.347298], [1.939297, 8.709873, 4.568064], [1.952086, 2.765202, 14.203869], [3.906492, 4.481781, 13.620165], [-0.002989, 1.815455, 12.638717], [1.949822, 3.610019, 11.7161], [1.949211, 0.979267, 10.899016], [-0.005713, 2.729103, 10.002558], [1.947464, 4.47894, 9.1061], [1.946852, 1.848188, 8.289016], [3.899663, 3.642751, 7.3664], [-0.009818, 0.976425, 6.384951], [1.944588, 2.693004, 5.801248], [1.957378, 5.48711, 15.437052], [3.916803, 7.231772, 16.657819], [1.962127, 8.950322, 17.268816], [1.963217, 6.286218, 18.228467], [3.918205, 8.087782, 19.146506], [0.010571, 5.459971, 19.993841], [3.886569, 6.109202, 0.858611], [5.841557, 7.910766, 1.77665], [5.842647, 5.246661, 2.736301], [3.887971, 6.965212, 3.347298], [3.893347, 4.340485, 4.568064], [3.906136, 7.134591, 14.203869], [5.860542, 8.85117, 13.620165], [1.951061, 6.184844, 12.638717], [3.903872, 7.979407, 11.7161], [3.903261, 5.348656, 10.899016], [1.948337, 7.098492, 10.002558], [3.901514, 8.848328, 9.1061], [3.900902, 6.217576, 8.289016], [5.853713, 8.01214, 7.3664], [1.944232, 5.345814, 6.384951], [3.898638, 7.062393, 5.801248], [3.911428, 1.117722, 15.437052], [5.870853, 2.862383, 16.657819], [3.916177, 4.580934, 17.268816], [3.917267, 1.916829, 18.228467], [5.872255, 3.718393, 19.146506], [1.964621, 1.090583, 19.993841], [5.840619, 1.739813, 0.858611], [-0.020593, 3.541377, 1.77665], [-0.019503, 0.877273, 2.736301], [5.842021, 2.595823, 3.347298], [5.847397, 8.709873, 4.568064], [5.860186, 2.765202, 14.203869], [-0.001608, 4.481781, 13.620165], [3.905111, 1.815455, 12.638717], [5.857922, 3.610019, 11.7161], [5.857311, 0.979267, 10.899016], [3.902387, 2.729103, 10.002558], [5.855564, 4.47894, 9.1061], [5.854952, 1.848188, 8.289016], [-0.008437, 3.642751, 7.3664], [3.898282, 0.976425, 6.384951], [5.852688, 2.693004, 5.801248], [5.865478, 5.48711, 15.437052], [0.008703, 7.231772, 16.657819], [5.870227, 8.950322, 17.268816], [5.871317, 6.286218, 18.228467], [0.010105, 8.087782, 19.146506], [3.918671, 5.459971, 19.993841], [-0.021531, 6.109202, 0.858611], [1.933457, 7.910766, 1.77665], [1.934547, 5.246661, 2.736301], [-0.020129, 6.965212, 3.347298], [-0.014753, 4.340485, 4.568064], [-0.001964, 7.134591, 14.203869], [1.952442, 8.85117, 13.620165], [5.859161, 6.184844, 12.638717], [-0.004228, 7.979407, 11.7161], [-0.004839, 5.348656, 10.899016], [5.856437, 7.098492, 10.002558], [-0.006586, 8.848328, 9.1061], [-0.007198, 6.217576, 8.289016], [1.945613, 8.01214, 7.3664], [5.852332, 5.345814, 6.384951], [-0.009462, 7.062393, 5.801248]]}}, {"cell": "Σ5(210) tilt boundary with one F", "site": "interstitial, 5 neighbours at 2.19–2.44 Å and the next at 2.88", "energy_from_the_grain_eV": -0.946, "k_mesh": [4, 4, 2], "energy_eV": -615543.9911750453, "stress_GPa": [[1.212, -0.0479, 0.042], [-0.0479, 1.1278, -0.0339], [0.042, -0.0339, -1.3809]], "total_site_moment_bohr_magnetons": 0.0, "start_made_by": "relaxation in the learned potential PET-OMat", "start_angstrom": {"symbols": ["Pd", "Pd", "Pd", "Pd", "Pd", "Pd", "Pd", "Pd", "Pd", "Pd", "Pd", "Pd", "Pd", "Pd", "Pd", "Pd", "Pd", "Pd", "Pd", "Pd", "Pd", "Pd", "Pd", "Pd", "Pd", "Pd", "Pd", "Pd", "Pd", "Pd", "Pd", "Pd", "Pd", "Pd", "Pd", "Pd", "Pd", "Pd", "Pd", "Pd", "Pd", "Pd", "Pd", "Pd", "Pd", "Pd", "Pd", "Pd", "Pd", "Pd", "Pd", "Pd", "Pd", "Pd", "Pd", "Pd", "Pd", "Pd", "Pd", "Pd", "Pd", "Pd", "Pd", "Pd", "Pd", "Pd", "Pd", "Pd", "Pd", "Pd", "Pd", "Pd", "Pd", "Pd", "Pd", "Pd", "Pd", "Pd", "Pd", "Pd", "Pd", "Pd", "Pd", "Pd", "Pd", "Pd", "Pd", "Pd", "F"], "cell": [[7.8162, 0.0, 0.0], [0.0, 8.738777, 0.0], [-1.921483, 1.092347, 19.982565]], "positions": [[-0.072487, 1.093005, 15.458533], [1.841252, 2.741164, 16.719937], [0.000762, 4.570149, 17.307753], [-0.018426, 1.845427, 18.293261], [1.923974, 3.676966, 19.196462], [5.857225, 1.043947, 20.039727], [1.929226, 1.688315, 0.916629], [3.873751, 3.498516, 1.827765], [3.879192, 0.836199, 2.76884], [1.925508, 2.553727, 3.393947], [1.925405, 8.716174, 4.593041], [1.833278, 2.726725, 14.194722], [3.927487, 4.543336, 13.403654], [-0.037184, 1.830323, 12.627043], [1.906635, 3.651135, 11.718857], [1.93412, 1.019903, 10.912898], [-0.01868, 2.770236, 10.000328], [1.930848, 4.528152, 9.108411], [1.934576, 1.899219, 8.309137], [3.885734, 3.699205, 7.388512], [-0.024627, 1.040838, 6.392871], [1.928765, 2.756879, 5.835125], [1.784137, 5.764907, 15.456778], [3.925485, 7.163562, 16.698039], [1.955602, 8.875694, 17.308565], [1.928702, 6.261173, 18.282505], [3.906471, 8.03867, 19.190596], [0.005334, 5.42127, 20.066176], [3.879396, 6.067609, 0.910796], [5.827604, 7.872683, 1.814304], [5.832478, 5.206012, 2.775576], [3.880991, 6.925872, 3.386065], [3.883085, 4.341207, 4.598256], [3.909505, 7.145249, 14.219746], [5.815315, 8.906037, 13.60031], [1.912451, 6.2448, 12.636591], [3.885691, 8.015445, 11.725195], [3.89091, 5.395376, 10.876861], [1.934843, 7.148297, 10.002827], [3.883325, 8.900835, 9.117623], [3.884642, 6.269213, 8.297701], [5.836715, 8.074913, 7.380627], [1.93247, 5.410838, 6.387759], [3.882539, 7.133812, 5.825728], [3.90714, 1.022539, 15.45954], [5.893206, 2.83051, 16.702035], [3.949818, 4.565938, 17.537271], [3.894806, 1.878649, 18.259254], [5.901804, 3.667788, 19.219456], [1.955625, 1.04351, 20.029118], [5.826704, 1.700157, 0.890436], [-0.023594, 3.499451, 1.832475], [-0.030589, 0.8383, 2.766078], [5.831979, 2.552441, 3.379735], [5.835293, 8.717691, 4.592199], [5.872666, 2.810022, 14.218328], [-0.015031, 4.549071, 13.621493], [3.878556, 1.861124, 12.661485], [5.875913, 3.643666, 11.701572], [5.834382, 1.019636, 10.901818], [3.884823, 2.777584, 10.02314], [5.844067, 4.529589, 9.104884], [5.836352, 1.900312, 8.305011], [-0.024462, 3.702158, 7.381115], [3.882833, 1.04246, 6.394122], [5.836796, 2.754796, 5.82606], [5.923555, 5.528369, 15.464573], [-0.053686, 7.260282, 16.698165], [5.829231, 8.926484, 17.325601], [5.893017, 6.269255, 18.308518], [-5.7e-05, 8.040617, 19.209701], [3.913341, 5.419705, 20.068902], [-0.031593, 6.070851, 0.918842], [1.925164, 7.866405, 1.822854], [1.924389, 5.211038, 2.791004], [-0.034723, 6.932556, 3.388026], [-0.029877, 4.345965, 4.598384], [-0.069383, 7.239657, 14.216867], [1.939985, 8.8584, 13.619585], [5.871098, 6.250248, 12.613699], [-0.021099, 8.017509, 11.705208], [-0.016934, 5.395475, 10.882395], [5.84011, 7.150813, 9.99535], [-0.021069, 8.900337, 9.109486], [-0.02057, 6.27213, 8.294776], [1.931382, 8.073745, 7.381402], [5.834326, 5.410992, 6.388734], [-0.025303, 7.127963, 5.828281], [3.412783, 4.050127, 15.480905]]}, "relaxed_by_dft_angstrom": {"symbols": ["Pd", "Pd", "Pd", "Pd", "Pd", "Pd", "Pd", "Pd", "Pd", "Pd", "Pd", "Pd", "Pd", "Pd", "Pd", "Pd", "Pd", "Pd", "Pd", "Pd", "Pd", "Pd", "Pd", "Pd", "Pd", "Pd", "Pd", "Pd", "Pd", "Pd", "Pd", "Pd", "Pd", "Pd", "Pd", "Pd", "Pd", "Pd", "Pd", "Pd", "Pd", "Pd", "Pd", "Pd", "Pd", "Pd", "Pd", "Pd", "Pd", "Pd", "Pd", "Pd", "Pd", "Pd", "Pd", "Pd", "Pd", "Pd", "Pd", "Pd", "Pd", "Pd", "Pd", "Pd", "Pd", "Pd", "Pd", "Pd", "Pd", "Pd", "Pd", "Pd", "Pd", "Pd", "Pd", "Pd", "Pd", "Pd", "Pd", "Pd", "Pd", "Pd", "Pd", "Pd", "Pd", "Pd", "Pd", "Pd", "F"], "cell": [[7.8162, 0.0, 0.0], [0.0, 8.738777, 0.0], [-1.921483, 1.092347, 19.982565]], "positions": [[-0.079579, 1.10942, 15.458713], [1.851548, 2.754216, 16.71432], [-0.003164, 4.57123, 17.298769], [-0.020614, 1.847409, 18.282064], [1.917354, 3.676115, 19.197822], [5.858547, 1.043218, 20.039099], [1.927475, 1.686158, 0.915329], [3.871718, 3.498476, 1.828854], [3.881366, 0.832191, 2.772263], [1.926515, 2.547402, 3.394594], [1.929274, 8.712379, 4.591148], [1.841296, 2.740766, 14.196415], [3.918296, 4.549941, 13.398794], [-0.039516, 1.82689, 12.636251], [1.901406, 3.645518, 11.713669], [1.930327, 1.010801, 10.917767], [-0.019468, 2.770072, 10.00305], [1.929947, 4.538762, 9.104213], [1.936311, 1.907586, 8.313654], [3.888332, 3.704863, 7.392807], [-0.02145, 1.041009, 6.381014], [1.932547, 2.758831, 5.839959], [1.79464, 5.735301, 15.459646], [3.917551, 7.161613, 16.698261], [1.949155, 8.880553, 17.304647], [1.920328, 6.260409, 18.283393], [3.906043, 8.035228, 19.185586], [0.00399, 5.42183, 20.070111], [3.87628, 6.06793, 0.90888], [5.829885, 7.872227, 1.809489], [5.834123, 5.20275, 2.776864], [3.885851, 6.921895, 3.382904], [3.88751, 4.338212, 4.598202], [3.901384, 7.143065, 14.2161], [5.813065, 8.904521, 13.615365], [1.903968, 6.240644, 12.636218], [3.885027, 8.006998, 11.727434], [3.889601, 5.390597, 10.876698], [1.933739, 7.15018, 10.004482], [3.884399, 8.910482, 9.119054], [3.885852, 6.277287, 8.302993], [5.83721, 8.08159, 7.38189], [1.934652, 5.410687, 6.375442], [3.884296, 7.132428, 5.829021], [3.897968, 1.008008, 15.462437], [5.878739, 2.837725, 16.7021], [3.937959, 4.575655, 17.543266], [3.893117, 1.879377, 18.262852], [5.904337, 3.668054, 19.219212], [1.951486, 1.041621, 20.028541], [5.826275, 1.701844, 0.887901], [-0.020479, 3.498548, 1.833227], [-0.029991, 0.834691, 2.771762], [5.832687, 2.548958, 3.376564], [5.836854, 8.714335, 4.589997], [5.859415, 2.816291, 14.213278], [-0.019753, 4.549713, 13.634153], [3.875996, 1.856907, 12.658339], [5.876175, 3.638433, 11.696797], [5.835026, 1.012085, 10.90651], [3.884106, 2.779288, 10.0258], [5.845562, 4.539726, 9.102232], [5.836646, 1.908852, 8.308835], [-0.023596, 3.707396, 7.383163], [3.885435, 1.041798, 6.382077], [5.840097, 2.756306, 5.828448], [5.914464, 5.540556, 15.465197], [-0.052734, 7.264917, 16.691588], [5.828645, 8.92607, 17.318523], [5.89544, 6.267797, 18.309767], [-0.002119, 8.042644, 19.203745], [3.913098, 5.420562, 20.071525], [-0.029019, 6.070199, 0.917623], [1.92537, 7.864519, 1.825014], [1.92614, 5.208404, 2.805446], [-0.035856, 6.92882, 3.386259], [-0.028612, 4.342722, 4.597456], [-0.067426, 7.242526, 14.217054], [1.935135, 8.863016, 13.632542], [5.873052, 6.24521, 12.611873], [-0.023384, 8.01369, 11.705817], [-0.017817, 5.389146, 10.881779], [5.840687, 7.152652, 9.995938], [-0.021001, 8.910447, 9.105922], [-0.019279, 6.282418, 8.295472], [1.934824, 8.079852, 7.385133], [5.837127, 5.411934, 6.377822], [-0.020922, 7.129909, 5.831306], [3.480304, 4.006031, 15.480414]]}}, {"cell": "Σ5(210) tilt boundary with one F", "site": "interstitial, 2 neighbours at 2.18–2.19 Å and the next at 2.57", "energy_from_the_grain_eV": -0.936, "k_mesh": [4, 4, 2], "energy_eV": -615543.9830313893, "stress_GPa": [[1.2693, -0.009, 0.0446], [-0.009, 1.2487, -0.0449], [0.0446, -0.0449, -1.3468]], "total_site_moment_bohr_magnetons": 0.0, "start_made_by": "relaxation in the learned potential PET-OMat", "start_angstrom": {"symbols": ["Pd", "Pd", "Pd", "Pd", "Pd", "Pd", "Pd", "Pd", "Pd", "Pd", "Pd", "Pd", "Pd", "Pd", "Pd", "Pd", "Pd", "Pd", "Pd", "Pd", "Pd", "Pd", "Pd", "Pd", "Pd", "Pd", "Pd", "Pd", "Pd", "Pd", "Pd", "Pd", "Pd", "Pd", "Pd", "Pd", "Pd", "Pd", "Pd", "Pd", "Pd", "Pd", "Pd", "Pd", "Pd", "Pd", "Pd", "Pd", "Pd", "Pd", "Pd", "Pd", "Pd", "Pd", "Pd", "Pd", "Pd", "Pd", "Pd", "Pd", "Pd", "Pd", "Pd", "Pd", "Pd", "Pd", "Pd", "Pd", "Pd", "Pd", "Pd", "Pd", "Pd", "Pd", "Pd", "Pd", "Pd", "Pd", "Pd", "Pd", "Pd", "Pd", "Pd", "Pd", "Pd", "Pd", "Pd", "Pd", "F"], "cell": [[7.8162, 0.0, 0.0], [0.0, 8.738777, 0.0], [-1.921483, 1.092347, 19.982565]], "positions": [[0.002662, 0.980133, 15.436704], [2.039102, 2.837101, 16.696471], [0.013959, 4.607263, 17.547293], [0.012645, 1.910592, 18.243487], [2.00504, 3.706333, 19.200752], [5.878489, 1.078701, 20.018346], [1.936193, 1.736039, 0.875462], [3.896264, 3.536607, 1.820553], [3.890215, 0.872689, 2.756702], [1.937031, 2.585384, 3.364956], [1.940001, 8.708434, 4.585291], [2.006783, 2.707308, 14.19965], [3.901621, 4.481163, 13.630017], [-0.006035, 1.793545, 12.648639], [1.981645, 3.580803, 11.701441], [1.944, 0.953377, 10.899307], [-0.007372, 2.711707, 10.014894], [1.948492, 4.462499, 9.10204], [1.941773, 1.834549, 8.296706], [3.896202, 3.635881, 7.371292], [-0.011432, 0.975599, 6.395099], [1.941288, 2.690092, 5.81569], [2.059957, 5.601514, 15.47024], [3.918861, 7.272214, 16.68363], [1.950937, 8.939198, 17.295596], [1.996789, 6.30407, 18.288992], [3.921763, 8.078339, 19.191593], [0.014678, 5.458967, 20.059137], [3.889452, 6.107532, 0.904022], [5.844379, 7.901905, 1.80897], [5.844786, 5.247574, 2.791294], [3.885735, 6.967803, 3.374553], [3.889816, 4.335947, 4.592475], [3.90356, 7.169185, 14.211839], [5.870334, 8.819137, 13.606963], [1.977765, 6.178966, 12.624024], [3.901234, 7.953542, 11.700779], [3.9007, 5.33001, 10.877993], [1.94547, 7.082373, 9.994924], [3.899289, 8.833112, 9.103485], [3.899115, 6.206987, 8.288185], [5.853564, 8.00736, 7.373228], [1.93933, 5.345004, 6.392725], [3.89654, 7.061321, 5.819217], [3.910179, 1.081381, 15.448275], [5.80076, 2.833157, 16.695351], [3.919903, 4.602525, 17.317802], [3.921059, 1.884413, 18.274457], [5.839972, 3.706379, 19.199356], [1.966807, 1.078876, 20.017712], [5.845027, 1.722477, 0.904222], [-0.022946, 3.536812, 1.820578], [-0.015817, 0.872009, 2.757781], [5.844895, 2.586837, 3.380506], [5.847385, 8.707065, 4.585683], [5.796573, 2.710436, 14.198165], [-0.007745, 4.479379, 13.387201], [3.901973, 1.769295, 12.61994], [5.820638, 3.58091, 11.699974], [5.857893, 0.952777, 10.900399], [3.900017, 2.703405, 9.99037], [5.850966, 4.462644, 9.10015], [5.856524, 1.833848, 8.300361], [-0.008637, 3.633021, 7.380347], [3.896576, 0.974504, 6.392687], [5.851362, 2.691824, 5.825778], [5.760827, 5.602093, 15.463596], [0.011394, 7.185988, 16.685208], [5.885922, 8.937398, 17.29774], [5.844507, 6.302571, 18.287239], [0.013896, 8.075386, 19.173492], [3.922663, 5.460294, 20.063859], [-0.016915, 6.107292, 0.902865], [1.93645, 7.90961, 1.798443], [1.937496, 5.241755, 2.769137], [-0.012323, 6.964915, 3.372585], [-0.010429, 4.333503, 4.592806], [-0.004898, 7.076267, 14.21008], [1.937237, 8.81721, 13.605071], [5.826264, 6.180559, 12.622213], [-0.006306, 7.948688, 11.719571], [-0.007149, 5.327701, 10.87765], [5.855506, 7.082316, 9.99446], [-0.008209, 8.833649, 9.113174], [-0.008954, 6.203313, 8.294092], [1.94201, 8.007137, 7.373108], [5.853979, 5.344832, 6.389915], [-0.011925, 7.067029, 5.817216], [0.000608, 3.927578, 15.484587]]}, "relaxed_by_dft_angstrom": {"symbols": ["Pd", "Pd", "Pd", "Pd", "Pd", "Pd", "Pd", "Pd", "Pd", "Pd", "Pd", "Pd", "Pd", "Pd", "Pd", "Pd", "Pd", "Pd", "Pd", "Pd", "Pd", "Pd", "Pd", "Pd", "Pd", "Pd", "Pd", "Pd", "Pd", "Pd", "Pd", "Pd", "Pd", "Pd", "Pd", "Pd", "Pd", "Pd", "Pd", "Pd", "Pd", "Pd", "Pd", "Pd", "Pd", "Pd", "Pd", "Pd", "Pd", "Pd", "Pd", "Pd", "Pd", "Pd", "Pd", "Pd", "Pd", "Pd", "Pd", "Pd", "Pd", "Pd", "Pd", "Pd", "Pd", "Pd", "Pd", "Pd", "Pd", "Pd", "Pd", "Pd", "Pd", "Pd", "Pd", "Pd", "Pd", "Pd", "Pd", "Pd", "Pd", "Pd", "Pd", "Pd", "Pd", "Pd", "Pd", "Pd", "F"], "cell": [[7.8162, 0.0, 0.0], [0.0, 8.738777, 0.0], [-1.921483, 1.092347, 19.982565]], "positions": [[0.002822, 0.972046, 15.439752], [2.026577, 2.840868, 16.692298], [0.013597, 4.612987, 17.55494], [0.012101, 1.912255, 18.245499], [2.00901, 3.707505, 19.199851], [5.875463, 1.078278, 20.017024], [1.935164, 1.738077, 0.872235], [3.898084, 3.536897, 1.820862], [3.889749, 0.869445, 2.761433], [1.936119, 2.582221, 3.360899], [1.940541, 8.706698, 4.582903], [1.996024, 2.713049, 14.196069], [3.902456, 4.480977, 13.642622], [-0.005864, 1.789444, 12.64338], [1.983569, 3.575097, 11.697017], [1.94577, 0.944669, 10.902674], [-0.007447, 2.713786, 10.016078], [1.949292, 4.472558, 9.098445], [1.941191, 1.842858, 8.299391], [3.896735, 3.641322, 7.372201], [-0.009814, 0.976327, 6.38393], [1.943747, 2.69109, 5.817833], [2.052255, 5.594419, 15.473867], [3.91827, 7.278348, 16.679756], [1.951886, 8.939181, 17.291092], [2.001597, 6.305988, 18.291469], [3.921253, 8.082865, 19.187055], [0.013863, 5.461264, 20.061646], [3.891171, 6.108007, 0.903191], [5.844494, 7.900581, 1.811111], [5.844629, 5.245193, 2.806704], [3.883442, 6.9652, 3.372306], [3.889244, 4.331592, 4.591827], [3.903855, 7.16953, 14.211131], [5.868878, 8.818784, 13.61983], [1.981494, 6.173744, 12.622603], [3.900699, 7.948685, 11.700628], [3.900273, 5.322692, 10.877465], [1.945994, 7.083552, 9.995617], [3.899042, 8.84275, 9.099122], [3.899225, 6.216456, 8.288415], [5.855765, 8.013415, 7.376739], [1.940518, 5.346616, 6.381521], [3.899212, 7.06295, 5.822625], [3.910162, 1.095379, 15.447994], [5.813086, 2.837942, 16.691674], [3.919639, 4.603091, 17.31445], [3.920284, 1.886638, 18.261538], [5.83406, 3.707726, 19.198808], [1.96776, 1.078077, 20.016942], [5.84387, 1.720528, 0.901725], [-0.025496, 3.537331, 1.820516], [-0.015355, 0.86841, 2.761891], [5.844973, 2.580968, 3.380041], [5.848844, 8.704235, 4.58494], [5.808219, 2.714459, 14.194506], [-0.00726, 4.481587, 13.385976], [3.90147, 1.765403, 12.625915], [5.817865, 3.575275, 11.695307], [5.855501, 0.944262, 10.903936], [3.899491, 2.703488, 9.99133], [5.849824, 4.47284, 9.096177], [5.857736, 1.842173, 8.303775], [-0.007359, 3.639319, 7.382853], [3.897681, 0.975001, 6.382033], [5.853229, 2.692204, 5.829944], [5.768832, 5.594709, 15.467788], [0.010701, 7.181986, 16.685105], [5.883888, 8.937403, 17.292173], [5.839111, 6.304483, 18.290255], [0.012783, 8.073364, 19.168169], [3.921908, 5.462263, 20.067976], [-0.01997, 6.108322, 0.902886], [1.936118, 7.909433, 1.794468], [1.937578, 5.239464, 2.773657], [-0.01047, 6.961432, 3.371887], [-0.008157, 4.328648, 4.593256], [-0.004695, 7.074137, 14.206372], [1.939063, 8.817246, 13.618173], [5.822298, 6.175343, 12.620738], [-0.006586, 7.939903, 11.721839], [-0.007799, 5.322942, 10.87806], [5.854185, 7.083761, 9.995644], [-0.007683, 8.842844, 9.114248], [-0.008691, 6.210438, 8.299465], [1.941572, 8.013823, 7.374713], [5.855081, 5.345464, 6.37628], [-0.010703, 7.066726, 5.822729], [-0.000897, 3.898189, 15.488646]]}}, {"cell": "Σ5(210) tilt boundary with one F", "site": "in place of one Pd, 0.6 Å from site 2, 3 neighbours at 2.12–2.48 Å and the next at 2.72", "energy_from_the_grain_eV": -0.92, "k_mesh": [4, 4, 2], "energy_eV": -608558.2294391119, "stress_GPa": [[2.8527, 0.0886, -0.0251], [0.0886, 2.5253, 0.0401], [-0.0251, 0.0401, 0.5304]], "total_site_moment_bohr_magnetons": 0.0, "start_made_by": "relaxation in the learned potential PET-OMat", "start_angstrom": {"symbols": ["Pd", "Pd", "Pd", "Pd", "Pd", "Pd", "Pd", "Pd", "Pd", "Pd", "Pd", "Pd", "Pd", "Pd", "Pd", "Pd", "Pd", "Pd", "Pd", "Pd", "Pd", "Pd", "Pd", "Pd", "Pd", "Pd", "Pd", "Pd", "Pd", "Pd", "Pd", "Pd", "Pd", "Pd", "Pd", "Pd", "Pd", "Pd", "Pd", "Pd", "Pd", "Pd", "Pd", "Pd", "Pd", "Pd", "Pd", "Pd", "Pd", "Pd", "Pd", "Pd", "Pd", "Pd", "Pd", "Pd", "Pd", "Pd", "Pd", "Pd", "Pd", "Pd", "Pd", "Pd", "Pd", "Pd", "Pd", "F", "Pd", "Pd", "Pd", "Pd", "Pd", "Pd", "Pd", "Pd", "Pd", "Pd", "Pd", "Pd", "Pd", "Pd", "Pd", "Pd", "Pd", "Pd", "Pd", "Pd"], "cell": [[7.8162, 0.0, 0.0], [0.0, 8.738777, 0.0], [-1.921483, 1.092347, 19.982565]], "positions": [[-0.030321, 1.30266, 15.41882], [1.978986, 2.853359, 16.664679], [0.005709, 4.586141, 17.204416], [0.014402, 1.901484, 18.228637], [1.963387, 3.693564, 19.152089], [5.890848, 1.059255, 19.974493], [1.932222, 1.717078, 0.864315], [3.888879, 3.515982, 1.776383], [3.891536, 0.847181, 2.731231], [1.937149, 2.568499, 3.357218], [1.931431, 8.698101, 4.567517], [1.96287, 2.784471, 14.195477], [3.897128, 4.518401, 13.539374], [-0.029682, 1.86888, 12.644752], [1.925668, 3.652479, 11.717341], [1.914344, 0.994968, 10.928713], [-0.025254, 2.756454, 10.009762], [1.926807, 4.504594, 9.10619], [1.927149, 1.860405, 8.310157], [3.882744, 3.659968, 7.373235], [-0.024688, 0.98319, 6.409506], [1.927944, 2.697101, 5.81342], [2.074539, 5.339835, 15.411086], [3.955904, 7.199227, 16.678054], [2.001924, 8.955445, 17.284049], [1.943828, 6.250107, 18.205041], [3.943415, 8.048833, 19.145288], [0.019834, 5.435507, 19.969329], [3.878484, 6.084579, 0.838016], [5.848755, 7.878852, 1.766066], [5.845955, 5.220589, 2.718635], [3.891245, 6.934019, 3.342019], [3.887824, 4.329604, 4.569084], [3.88273, 7.162472, 14.221964], [5.847146, 8.890703, 13.663335], [1.880505, 6.231178, 12.70934], [3.879984, 7.99199, 11.746716], [3.883163, 5.39308, 10.906649], [1.913274, 7.117434, 10.043079], [3.881046, 8.861673, 9.140318], [3.881614, 6.241614, 8.301066], [5.838328, 8.023341, 7.387054], [1.928592, 5.358875, 6.380889], [3.881479, 7.078025, 5.802107], [3.908863, 1.097904, 15.438957], [5.86143, 2.839559, 16.670374], [3.934821, 4.564604, 17.327721], [3.915336, 1.874229, 18.233419], [5.882367, 3.707309, 19.146372], [1.961024, 1.059861, 19.990555], [5.850057, 1.713185, 0.858326], [-0.015514, 3.517364, 1.774792], [-0.018204, 0.847162, 2.73074], [5.845564, 2.571188, 3.353324], [5.84018, 8.702599, 4.573015], [5.805673, 2.81315, 14.202904], [-0.020406, 4.518921, 13.677519], [3.883324, 1.822715, 12.634058], [5.841266, 3.650051, 11.714131], [5.845682, 0.994817, 10.926672], [3.881672, 2.755696, 10.013874], [5.837268, 4.5055, 9.106432], [5.83683, 1.861068, 8.309419], [-0.026677, 3.65825, 7.370077], [3.881036, 0.983447, 6.408711], [5.835156, 2.694856, 5.81116], [5.784457, 5.43094, 15.448346], [0.650547, 7.429824, 16.422283], [5.919302, 8.915982, 17.233817], [5.958523, 6.285835, 18.169274], [0.012965, 8.0517, 19.074986], [3.925134, 5.443388, 19.992008], [0.00506, 6.078226, 0.835178], [1.936721, 7.879171, 1.763544], [1.937123, 5.216305, 2.728681], [-0.015104, 6.933574, 3.340469], [-0.023836, 4.328583, 4.568243], [-0.10301, 7.15739, 14.476161], [1.8907, 8.868808, 13.65604], [5.890139, 6.231202, 12.697056], [-0.031132, 7.988338, 11.833796], [-0.024007, 5.375861, 10.915678], [5.850326, 7.119271, 10.039344], [-0.025852, 8.858701, 9.153089], [-0.02577, 6.237573, 8.294567], [1.925681, 8.022494, 7.387253], [5.83566, 5.35864, 6.38138], [-0.026961, 7.076317, 5.798768]]}, "relaxed_by_dft_angstrom": {"symbols": ["Pd", "Pd", "Pd", "Pd", "Pd", "Pd", "Pd", "Pd", "Pd", "Pd", "Pd", "Pd", "Pd", "Pd", "Pd", "Pd", "Pd", "Pd", "Pd", "Pd", "Pd", "Pd", "Pd", "Pd", "Pd", "Pd", "Pd", "Pd", "Pd", "Pd", "Pd", "Pd", "Pd", "Pd", "Pd", "Pd", "Pd", "Pd", "Pd", "Pd", "Pd", "Pd", "Pd", "Pd", "Pd", "Pd", "Pd", "Pd", "Pd", "Pd", "Pd", "Pd", "Pd", "Pd", "Pd", "Pd", "Pd", "Pd", "Pd", "Pd", "Pd", "Pd", "Pd", "Pd", "Pd", "Pd", "Pd", "F", "Pd", "Pd", "Pd", "Pd", "Pd", "Pd", "Pd", "Pd", "Pd", "Pd", "Pd", "Pd", "Pd", "Pd", "Pd", "Pd", "Pd", "Pd", "Pd", "Pd"], "cell": [[7.8162, 0.0, 0.0], [0.0, 8.738777, 0.0], [-1.921483, 1.092347, 19.982565]], "positions": [[-0.021568, 1.273179, 15.423833], [1.976334, 2.854516, 16.663842], [0.008723, 4.597009, 17.194439], [0.017151, 1.905077, 18.228674], [1.966428, 3.693849, 19.149292], [5.893874, 1.057062, 19.971232], [1.931337, 1.71625, 0.863746], [3.887317, 3.515897, 1.775439], [3.890926, 0.844139, 2.735373], [1.936697, 2.563419, 3.356442], [1.935281, 8.69625, 4.564097], [1.954899, 2.787336, 14.194731], [3.895626, 4.51385, 13.542996], [-0.030247, 1.862096, 12.647787], [1.924118, 3.645964, 11.713979], [1.910017, 0.986786, 10.932255], [-0.027465, 2.757625, 10.01165], [1.924356, 4.515162, 9.1031], [1.924446, 1.869857, 8.313142], [3.884142, 3.669943, 7.376216], [-0.022162, 0.989853, 6.396145], [1.93157, 2.705089, 5.817599], [2.072776, 5.347505, 15.415523], [3.946366, 7.199365, 16.670123], [2.002738, 8.954851, 17.27656], [1.95582, 6.247834, 18.212092], [3.947166, 8.051279, 19.142745], [0.019362, 5.433578, 19.965307], [3.881281, 6.085574, 0.838935], [5.851011, 7.879506, 1.763845], [5.848515, 5.219831, 2.725194], [3.89095, 6.930535, 3.341468], [3.887328, 4.329723, 4.566447], [3.881599, 7.157767, 14.211159], [5.840106, 8.889488, 13.668233], [1.879467, 6.226556, 12.705978], [3.877632, 7.987407, 11.741444], [3.882427, 5.387885, 10.904368], [1.910467, 7.118953, 10.042819], [3.880457, 8.872294, 9.138148], [3.883653, 6.25318, 8.303638], [5.841614, 8.032269, 7.389491], [1.931216, 5.36639, 6.3698], [3.886675, 7.086881, 5.807791], [3.906959, 1.093599, 15.438764], [5.873413, 2.836775, 16.668546], [3.939584, 4.555709, 17.319279], [3.920306, 1.874761, 18.229933], [5.880721, 3.708447, 19.140916], [1.962744, 1.060689, 19.991542], [5.850569, 1.712147, 0.858046], [-0.013401, 3.516054, 1.772192], [-0.015844, 0.843394, 2.735325], [5.846305, 2.567745, 3.350407], [5.842285, 8.706403, 4.569836], [5.808604, 2.809367, 14.201379], [-0.023027, 4.523245, 13.684987], [3.877144, 1.818715, 12.634309], [5.837891, 3.643296, 11.712335], [5.845636, 0.987105, 10.931136], [3.880805, 2.756948, 10.012776], [5.839499, 4.516661, 9.103865], [5.837657, 1.870816, 8.312185], [-0.026447, 3.666432, 7.370781], [3.882031, 0.989568, 6.401018], [5.836158, 2.702526, 5.813476], [5.786861, 5.432597, 15.447646], [0.584454, 7.382808, 16.48989], [5.927349, 8.907164, 17.215513], [5.949272, 6.287154, 18.169868], [0.019408, 8.050067, 19.061612], [3.927218, 5.442571, 19.99533], [0.009676, 6.079134, 0.832174], [1.939712, 7.87488, 1.7561], [1.937719, 5.212806, 2.734711], [-0.010906, 6.930887, 3.336641], [-0.020179, 4.327283, 4.565585], [-0.101553, 7.172241, 14.492057], [1.891825, 8.865221, 13.670491], [5.888153, 6.224911, 12.694048], [-0.031261, 7.980429, 11.84361], [-0.02463, 5.369152, 10.918072], [5.853157, 7.121504, 10.041795], [-0.027475, 8.867356, 9.151393], [-0.025289, 6.246821, 8.294619], [1.925403, 8.030072, 7.390386], [5.838233, 5.36448, 6.367778], [-0.024922, 7.083953, 5.799949]]}}, {"cell": "clean Σ9(221) tilt boundary", "k_mesh": [4, 4, 2], "energy_eV": -670623.1949823946, "stress_GPa": [[1.4037, -0.0, 0.0], [-0.0, 0.1951, 0.0384], [0.0, 0.0384, -0.5038]], "total_site_moment_bohr_magnetons": 0.0, "start_made_by": "relaxation in the learned potential PET-OMat", "start_angstrom": {"symbols": ["Pd", "Pd", "Pd", "Pd", "Pd", "Pd", "Pd", "Pd", "Pd", "Pd", "Pd", "Pd", "Pd", "Pd", "Pd", "Pd", "Pd", "Pd", "Pd", "Pd", "Pd", "Pd", "Pd", "Pd", "Pd", "Pd", "Pd", "Pd", "Pd", "Pd", "Pd", "Pd", "Pd", "Pd", "Pd", "Pd", "Pd", "Pd", "Pd", "Pd", "Pd", "Pd", "Pd", "Pd", "Pd", "Pd", "Pd", "Pd", "Pd", "Pd", "Pd", "Pd", "Pd", "Pd", "Pd", "Pd", "Pd", "Pd", "Pd", "Pd", "Pd", "Pd", "Pd", "Pd", "Pd", "Pd", "Pd", "Pd", "Pd", "Pd", "Pd", "Pd", "Pd", "Pd", "Pd", "Pd", "Pd", "Pd", "Pd", "Pd", "Pd", "Pd", "Pd", "Pd", "Pd", "Pd", "Pd", "Pd", "Pd", "Pd", "Pd", "Pd", "Pd", "Pd", "Pd", "Pd"], "cell": [[8.290332, -0.0, -0.0], [0.0, 8.290332, -0.0], [-0.0, -0.829033, 21.45435]], "positions": [[0.69527, 4.89909, 16.166344], [2.076992, 0.810396, 17.327598], [0.69527, 3.049759, 17.936848], [2.076992, 5.432188, 18.452861], [0.69527, -0.615009, 19.150473], [2.076992, 1.679706, 19.903802], [0.69527, 4.024888, 20.475578], [2.076992, 6.334565, 21.094363], [0.69527, 1.134048, 0.386601], [2.076992, 3.443725, 1.005386], [0.69527, 5.788907, 1.577162], [2.076992, 8.083622, 2.330491], [0.69527, 2.036425, 3.028103], [2.076992, 4.418855, 3.544117], [0.69527, 6.658217, 4.153366], [2.076992, 2.569524, 5.31462], [2.076992, 7.167087, 15.620691], [0.69527, 1.235042, 15.027738], [2.076992, 3.478372, 14.340976], [0.69527, 5.801239, 13.632337], [2.076992, -0.168265, 13.031997], [0.69527, 2.124905, 12.386437], [2.076992, 4.421318, 11.703993], [0.69527, 6.730437, 11.05559], [2.076992, 0.738176, 10.425375], [0.69527, 3.047296, 9.776971], [2.076992, 5.343708, 9.094527], [0.69527, 7.636878, 8.448967], [2.076992, 1.667375, 7.848627], [0.69527, 3.990242, 7.139988], [2.076992, 6.233572, 6.453226], [0.69527, 0.301526, 5.860273], [3.458714, 4.89909, 16.166344], [4.840436, 0.810396, 17.327598], [3.458714, 3.049759, 17.936848], [4.840436, 5.432188, 18.452861], [3.458714, -0.615009, 19.150473], [4.840436, 1.679706, 19.903802], [3.458714, 4.024888, 20.475578], [4.840436, 6.334565, 21.094363], [3.458714, 1.134048, 0.386601], [4.840436, 3.443725, 1.005386], [3.458714, 5.788907, 1.577162], [4.840436, 8.083622, 2.330491], [3.458714, 2.036425, 3.028103], [4.840436, 4.418855, 3.544117], [3.458714, 6.658217, 4.153366], [4.840436, 2.569524, 5.31462], [4.840436, 7.167087, 15.620691], [3.458714, 1.235042, 15.027738], [4.840436, 3.478372, 14.340976], [3.458714, 5.801239, 13.632337], [4.840436, -0.168265, 13.031997], [3.458714, 2.124905, 12.386437], [4.840436, 4.421318, 11.703993], [3.458714, 6.730437, 11.05559], [4.840436, 0.738176, 10.425375], [3.458714, 3.047296, 9.776971], [4.840436, 5.343708, 9.094527], [3.458714, 7.636878, 8.448967], [4.840436, 1.667375, 7.848627], [3.458714, 3.990242, 7.139988], [4.840436, 6.233572, 6.453226], [3.458714, 0.301526, 5.860273], [6.222158, 4.89909, 16.166344], [7.60388, 0.810396, 17.327598], [6.222158, 3.049759, 17.936848], [7.60388, 5.432188, 18.452861], [6.222158, -0.615009, 19.150473], [7.60388, 1.679706, 19.903802], [6.222158, 4.024888, 20.475578], [7.60388, 6.334565, 21.094363], [6.222158, 1.134048, 0.386601], [7.60388, 3.443725, 1.005386], [6.222158, 5.788907, 1.577162], [7.60388, 8.083622, 2.330491], [6.222158, 2.036425, 3.028103], [7.60388, 4.418855, 3.544117], [6.222158, 6.658217, 4.153366], [7.60388, 2.569524, 5.31462], [7.60388, 7.167087, 15.620691], [6.222158, 1.235042, 15.027738], [7.60388, 3.478372, 14.340976], [6.222158, 5.801239, 13.632337], [7.60388, -0.168265, 13.031997], [6.222158, 2.124905, 12.386437], [7.60388, 4.421318, 11.703993], [6.222158, 6.730437, 11.05559], [7.60388, 0.738176, 10.425375], [6.222158, 3.047296, 9.776971], [7.60388, 5.343708, 9.094527], [6.222158, 7.636878, 8.448967], [7.60388, 1.667375, 7.848627], [6.222158, 3.990242, 7.139988], [7.60388, 6.233572, 6.453226], [6.222158, 0.301526, 5.860273]]}, "relaxed_by_dft_angstrom": {"symbols": ["Pd", "Pd", "Pd", "Pd", "Pd", "Pd", "Pd", "Pd", "Pd", "Pd", "Pd", "Pd", "Pd", "Pd", "Pd", "Pd", "Pd", "Pd", "Pd", "Pd", "Pd", "Pd", "Pd", "Pd", "Pd", "Pd", "Pd", "Pd", "Pd", "Pd", "Pd", "Pd", "Pd", "Pd", "Pd", "Pd", "Pd", "Pd", "Pd", "Pd", "Pd", "Pd", "Pd", "Pd", "Pd", "Pd", "Pd", "Pd", "Pd", "Pd", "Pd", "Pd", "Pd", "Pd", "Pd", "Pd", "Pd", "Pd", "Pd", "Pd", "Pd", "Pd", "Pd", "Pd", "Pd", "Pd", "Pd", "Pd", "Pd", "Pd", "Pd", "Pd", "Pd", "Pd", "Pd", "Pd", "Pd", "Pd", "Pd", "Pd", "Pd", "Pd", "Pd", "Pd", "Pd", "Pd", "Pd", "Pd", "Pd", "Pd", "Pd", "Pd", "Pd", "Pd", "Pd", "Pd"], "cell": [[8.290332, 0.0, 0.0], [0.0, 8.290332, 0.0], [0.0, -0.829033, 21.45435]], "positions": [[0.69527, 4.89909, 16.166344], [2.076992, 0.810396, 17.327598], [0.69527, 3.049759, 17.936848], [2.076992, 5.432188, 18.452861], [0.69527, -0.615009, 19.150473], [2.076992, 1.679706, 19.903802], [0.69527, 4.024888, 20.475578], [2.076992, 6.334565, 21.094363], [0.69527, 1.134048, 0.386601], [2.076992, 3.443725, 1.005386], [0.69527, 5.788907, 1.577162], [2.076992, 8.083622, 2.330491], [0.69527, 2.036425, 3.028103], [2.076992, 4.418855, 3.544117], [0.69527, 6.658217, 4.153366], [2.076992, 2.569524, 5.31462], [2.076992, 7.167087, 15.620691], [0.69527, 1.235042, 15.027738], [2.076992, 3.478372, 14.340976], [0.69527, 5.801239, 13.632337], [2.076992, -0.168265, 13.031997], [0.69527, 2.124905, 12.386437], [2.076992, 4.421318, 11.703993], [0.69527, 6.730437, 11.05559], [2.076992, 0.738176, 10.425375], [0.69527, 3.047296, 9.776971], [2.076992, 5.343708, 9.094527], [0.69527, 7.636878, 8.448967], [2.076992, 1.667375, 7.848627], [0.69527, 3.990242, 7.139988], [2.076992, 6.233572, 6.453226], [0.69527, 0.301526, 5.860273], [3.458714, 4.89909, 16.166344], [4.840436, 0.810396, 17.327598], [3.458714, 3.049759, 17.936848], [4.840436, 5.432188, 18.452861], [3.458714, -0.615009, 19.150473], [4.840436, 1.679706, 19.903802], [3.458714, 4.024888, 20.475578], [4.840436, 6.334565, 21.094363], [3.458714, 1.134048, 0.386601], [4.840436, 3.443725, 1.005386], [3.458714, 5.788907, 1.577162], [4.840436, 8.083622, 2.330491], [3.458714, 2.036425, 3.028103], [4.840436, 4.418855, 3.544117], [3.458714, 6.658217, 4.153366], [4.840436, 2.569524, 5.31462], [4.840436, 7.167087, 15.620691], [3.458714, 1.235042, 15.027738], [4.840436, 3.478372, 14.340976], [3.458714, 5.801239, 13.632337], [4.840436, -0.168265, 13.031997], [3.458714, 2.124905, 12.386437], [4.840436, 4.421318, 11.703993], [3.458714, 6.730437, 11.05559], [4.840436, 0.738176, 10.425375], [3.458714, 3.047296, 9.776971], [4.840436, 5.343708, 9.094527], [3.458714, 7.636878, 8.448967], [4.840436, 1.667375, 7.848627], [3.458714, 3.990242, 7.139988], [4.840436, 6.233572, 6.453226], [3.458714, 0.301526, 5.860273], [6.222158, 4.89909, 16.166344], [7.60388, 0.810396, 17.327598], [6.222158, 3.049759, 17.936848], [7.60388, 5.432188, 18.452861], [6.222158, -0.615009, 19.150473], [7.60388, 1.679706, 19.903802], [6.222158, 4.024888, 20.475578], [7.60388, 6.334565, 21.094363], [6.222158, 1.134048, 0.386601], [7.60388, 3.443725, 1.005386], [6.222158, 5.788907, 1.577162], [7.60388, 8.083622, 2.330491], [6.222158, 2.036425, 3.028103], [7.60388, 4.418855, 3.544117], [6.222158, 6.658217, 4.153366], [7.60388, 2.569524, 5.31462], [7.60388, 7.167087, 15.620691], [6.222158, 1.235042, 15.027738], [7.60388, 3.478372, 14.340976], [6.222158, 5.801239, 13.632337], [7.60388, -0.168265, 13.031997], [6.222158, 2.124905, 12.386437], [7.60388, 4.421318, 11.703993], [6.222158, 6.730437, 11.05559], [7.60388, 0.738176, 10.425375], [6.222158, 3.047296, 9.776971], [7.60388, 5.343708, 9.094527], [6.222158, 7.636878, 8.448967], [7.60388, 1.667375, 7.848627], [6.222158, 3.990242, 7.139988], [7.60388, 6.233572, 6.453226], [6.222158, 0.301526, 5.860273]]}}, {"cell": "Σ9(221) tilt boundary with one F", "site": "interstitial, with like sites only 2.69 Å apart, 8 neighbours at 2.18–2.66 Å and the next at 3.35", "energy_from_the_grain_eV": -0.655, "k_mesh": [4, 4, 2], "energy_eV": -671430.8174814215, "stress_GPa": [[0.5429, -0.0007, 0.0009], [-0.0007, -0.7812, 0.0624], [0.0009, 0.0624, -1.7276]], "total_site_moment_bohr_magnetons": 0.0, "start_made_by": "relaxation in the learned potential PET-OMat", "start_angstrom": {"symbols": ["Pd", "Pd", "Pd", "Pd", "Pd", "Pd", "Pd", "Pd", "Pd", "Pd", "Pd", "Pd", "Pd", "Pd", "Pd", "Pd", "Pd", "Pd", "Pd", "Pd", "Pd", "Pd", "Pd", "Pd", "Pd", "Pd", "Pd", "Pd", "Pd", "Pd", "Pd", "Pd", "Pd", "Pd", "Pd", "Pd", "Pd", "Pd", "Pd", "Pd", "Pd", "Pd", "Pd", "Pd", "Pd", "Pd", "Pd", "Pd", "Pd", "Pd", "Pd", "Pd", "Pd", "Pd", "Pd", "Pd", "Pd", "Pd", "Pd", "Pd", "Pd", "Pd", "Pd", "Pd", "Pd", "Pd", "Pd", "Pd", "Pd", "Pd", "Pd", "Pd", "Pd", "Pd", "Pd", "Pd", "Pd", "Pd", "Pd", "Pd", "Pd", "Pd", "Pd", "Pd", "Pd", "Pd", "Pd", "Pd", "Pd", "Pd", "Pd", "Pd", "Pd", "Pd", "Pd", "Pd", "F"], "cell": [[8.290332, 0.0, 0.0], [0.0, 8.290332, 0.0], [0.0, -0.829033, 21.45435]], "positions": [[0.691283, 4.887677, 16.186647], [2.106787, 0.816866, 17.342669], [0.702754, 3.041202, 17.963143], [2.067239, 5.441611, 18.488099], [0.698629, -0.610842, 19.165984], [2.074669, 1.666711, 19.942464], [0.696347, 4.015265, 20.501791], [2.072035, 6.333176, 21.128627], [0.696906, 1.128148, 0.413878], [2.077118, 3.435599, 1.037205], [0.697245, 5.781936, 1.598624], [2.077295, 8.079471, 2.357043], [0.697007, 2.028875, 3.052154], [2.077412, 4.41559, 3.562556], [0.696572, 6.649724, 4.167986], [2.074983, 2.576703, 5.329015], [2.046435, 7.173418, 15.630612], [0.693586, 1.250629, 15.046695], [2.080316, 3.492581, 14.327885], [0.693451, 5.798172, 13.642611], [2.062319, -0.167852, 13.009073], [0.694937, 2.129793, 12.388228], [2.078094, 4.434402, 11.698929], [0.696074, 6.738971, 11.058564], [2.072739, 0.748257, 10.406338], [0.695875, 3.056682, 9.778373], [2.075605, 5.353922, 9.093664], [0.695798, 7.644233, 8.446439], [2.075881, 1.673805, 7.843063], [0.696435, 3.999938, 7.146265], [2.076041, 6.241473, 6.460417], [0.695811, 0.305823, 5.855028], [3.429694, 4.974469, 16.188727], [4.850325, 0.66883, 17.425063], [3.430635, 3.086402, 18.061774], [4.843153, 5.441678, 18.484654], [3.445871, -0.632837, 19.217548], [4.844506, 1.670128, 19.945124], [3.456162, 4.030018, 20.533685], [4.842287, 6.333415, 21.142253], [3.460845, 1.131292, 0.427432], [4.841921, 3.437375, 1.042524], [3.459623, 5.786333, 1.607028], [4.842446, 8.080854, 2.365308], [3.459656, 2.028779, 3.057097], [4.841609, 4.419302, 3.564417], [3.457062, 6.648502, 4.169642], [4.841225, 2.579005, 5.32519], [4.836954, 7.188031, 15.564596], [3.399345, 1.151273, 14.922636], [4.839367, 3.591745, 14.150089], [3.439188, 5.851645, 13.613], [4.841431, -0.155264, 12.961224], [3.451289, 2.13031, 12.332633], [4.841429, 4.457416, 11.667435], [3.454683, 6.748677, 11.025199], [4.840939, 0.750969, 10.381416], [3.457281, 3.062221, 9.754863], [4.841477, 5.35719, 9.082344], [3.457575, 7.647, 8.429001], [4.841096, 1.67692, 7.832671], [3.459131, 4.003878, 7.135785], [4.841429, 6.244097, 6.45244], [3.458681, 0.310629, 5.84547], [6.241532, 4.968104, 16.187185], [7.586616, 0.818001, 17.342151], [6.266765, 3.083248, 18.050613], [7.616887, 5.440292, 18.486289], [6.242498, -0.634766, 19.217154], [7.611896, 1.666753, 19.941142], [6.225997, 4.029227, 20.530961], [7.61226, 6.332336, 21.127778], [6.223934, 1.131173, 0.42692], [7.606309, 3.435941, 1.036095], [6.225602, 5.785924, 1.606425], [7.607197, 8.079491, 2.356748], [6.224961, 2.02931, 3.056521], [7.605904, 4.415535, 3.562333], [6.226707, 6.648537, 4.169315], [7.607233, 2.576562, 5.328878], [7.623988, 7.173169, 15.631254], [6.274151, 1.15709, 14.932569], [7.594373, 3.490131, 14.331404], [6.239723, 5.851358, 13.612936], [7.618037, -0.167246, 13.010577], [6.229538, 2.128942, 12.334771], [7.603306, 4.433213, 11.700071], [6.228355, 6.748522, 11.025662], [7.60897, 0.747933, 10.407263], [6.225104, 3.061333, 9.755528], [7.607142, 5.353495, 9.094012], [6.224767, 7.64678, 8.429398], [7.606475, 1.673809, 7.843346], [6.224125, 4.003447, 7.136038], [7.606477, 6.241192, 6.460503], [6.2237, 0.310343, 5.845968], [4.793064, 2.657722, 16.129572]]}, "relaxed_by_dft_angstrom": {"symbols": ["Pd", "Pd", "Pd", "Pd", "Pd", "Pd", "Pd", "Pd", "Pd", "Pd", "Pd", "Pd", "Pd", "Pd", "Pd", "Pd", "Pd", "Pd", "Pd", "Pd", "Pd", "Pd", "Pd", "Pd", "Pd", "Pd", "Pd", "Pd", "Pd", "Pd", "Pd", "Pd", "Pd", "Pd", "Pd", "Pd", "Pd", "Pd", "Pd", "Pd", "Pd", "Pd", "Pd", "Pd", "Pd", "Pd", "Pd", "Pd", "Pd", "Pd", "Pd", "Pd", "Pd", "Pd", "Pd", "Pd", "Pd", "Pd", "Pd", "Pd", "Pd", "Pd", "Pd", "Pd", "Pd", "Pd", "Pd", "Pd", "Pd", "Pd", "Pd", "Pd", "Pd", "Pd", "Pd", "Pd", "Pd", "Pd", "Pd", "Pd", "Pd", "Pd", "Pd", "Pd", "Pd", "Pd", "Pd", "Pd", "Pd", "Pd", "Pd", "Pd", "Pd", "Pd", "Pd", "Pd", "F"], "cell": [[8.290332, 0.0, 0.0], [0.0, 8.290332, 0.0], [0.0, -0.829033, 21.45435]], "positions": [[0.692544, 4.871751, 16.185758], [2.110554, 0.815639, 17.337831], [0.698943, 3.031101, 17.969395], [2.066358, 5.433291, 18.480229], [0.698104, -0.614256, 19.154822], [2.073776, 1.65998, 19.948273], [0.696517, 4.013664, 20.50044], [2.071487, 6.334801, 21.124969], [0.696697, 1.128351, 0.40857], [2.077172, 3.438874, 1.04203], [0.697031, 5.786872, 1.594033], [2.0765, 8.090274, 2.351054], [0.696597, 2.04233, 3.055866], [2.077477, 4.427729, 3.567906], [0.696772, 6.667992, 4.161682], [2.075261, 2.580604, 5.332613], [2.050456, 7.157179, 15.640991], [0.6931, 1.233362, 15.052168], [2.081658, 3.482831, 14.330441], [0.694135, 5.796137, 13.646772], [2.060548, -0.172839, 13.013844], [0.695553, 2.125229, 12.395431], [2.07863, 4.429978, 11.706407], [0.695865, 6.731826, 11.05663], [2.072608, 0.748134, 10.415865], [0.696105, 3.054678, 9.778502], [2.075962, 5.351415, 9.091624], [0.696057, 7.642167, 8.453942], [2.075935, 1.672059, 7.848488], [0.696059, 4.001161, 7.149881], [2.07626, 6.244015, 6.453131], [0.696082, 0.310175, 5.865158], [3.433016, 4.95138, 16.18348], [4.84858, 0.682847, 17.410783], [3.432338, 3.072997, 18.064548], [4.842043, 5.430069, 18.479032], [3.448118, -0.637387, 19.208742], [4.843288, 1.661895, 19.952702], [3.455323, 4.02894, 20.531658], [4.842367, 6.335431, 21.138633], [3.460903, 1.132998, 0.424756], [4.842062, 3.439943, 1.045937], [3.460515, 5.789764, 1.602685], [4.842127, 8.092068, 2.359436], [3.459105, 2.040555, 3.062752], [4.84234, 4.430018, 3.569969], [3.457287, 6.668049, 4.160287], [4.841603, 2.582295, 5.329982], [4.837537, 7.179096, 15.567986], [3.403144, 1.150929, 14.936849], [4.839507, 3.593006, 14.130087], [3.441445, 5.854912, 13.607684], [4.841156, -0.152, 12.958979], [3.451206, 2.126088, 12.334902], [4.841584, 4.459942, 11.661015], [3.454022, 6.745709, 11.019262], [4.841354, 0.754739, 10.38546], [3.457195, 3.061998, 9.753035], [4.84132, 5.356448, 9.074788], [3.457531, 7.64594, 8.432678], [4.84132, 1.67495, 7.83698], [3.458174, 4.004631, 7.138051], [4.84165, 6.245498, 6.442778], [3.459073, 0.314481, 5.854111], [6.240732, 4.946967, 16.182313], [7.582721, 0.813233, 17.338283], [6.256699, 3.068661, 18.051404], [7.615822, 5.43101, 18.478618], [6.238938, -0.639473, 19.208044], [7.610671, 1.660386, 19.945839], [6.226978, 4.027908, 20.527078], [7.613042, 6.333587, 21.124145], [6.223734, 1.132609, 0.423615], [7.606447, 3.438871, 1.04036], [6.22369, 5.78923, 1.601404], [7.607374, 8.090037, 2.350389], [6.224718, 2.040763, 3.061942], [7.607084, 4.427445, 3.566865], [6.227049, 6.667814, 4.159769], [7.607472, 2.580679, 5.332399], [7.622052, 7.157052, 15.639609], [6.270826, 1.156199, 14.945319], [7.594691, 3.481662, 14.332976], [6.237872, 5.854445, 13.60779], [7.619081, -0.171513, 13.015448], [6.230415, 2.125447, 12.336865], [7.603586, 4.429139, 11.707391], [6.228517, 6.745593, 11.019763], [7.609858, 0.748044, 10.416797], [6.225436, 3.061629, 9.753602], [7.60657, 5.351086, 9.091946], [6.225304, 7.645833, 8.432985], [7.606518, 1.672013, 7.848817], [6.224392, 4.004532, 7.138162], [7.60671, 6.243957, 6.453141], [6.22362, 0.31426, 5.854006], [4.80193, 2.715302, 16.123858]]}}, {"cell": "Σ9(221) tilt boundary with one F", "site": "in place of one Pd, 0.6 Å from site 2, with like sites only 2.76 Å apart, 1 neighbour at 2.09 Å and the next at 2.49", "energy_from_the_grain_eV": -0.643, "k_mesh": [4, 4, 2], "energy_eV": -664445.1026437026, "stress_GPa": [[1.6243, -0.0, 0.0], [-0.0, 0.7468, -0.1561], [0.0, -0.1561, 0.0016]], "total_site_moment_bohr_magnetons": 0.0, "start_made_by": "relaxation in the learned potential PET-OMat", "start_angstrom": {"symbols": ["Pd", "Pd", "Pd", "Pd", "Pd", "Pd", "Pd", "Pd", "Pd", "Pd", "Pd", "Pd", "Pd", "Pd", "Pd", "Pd", "Pd", "Pd", "Pd", "Pd", "Pd", "Pd", "Pd", "Pd", "Pd", "Pd", "Pd", "Pd", "Pd", "Pd", "Pd", "Pd", "Pd", "Pd", "Pd", "Pd", "Pd", "Pd", "Pd", "Pd", "Pd", "Pd", "Pd", "Pd", "Pd", "Pd", "Pd", "Pd", "Pd", "Pd", "Pd", "Pd", "Pd", "Pd", "Pd", "Pd", "Pd", "Pd", "Pd", "Pd", "Pd", "Pd", "Pd", "Pd", "Pd", "Pd", "Pd", "Pd", "Pd", "Pd", "Pd", "Pd", "Pd", "Pd", "Pd", "Pd", "Pd", "F", "Pd", "Pd", "Pd", "Pd", "Pd", "Pd", "Pd", "Pd", "Pd", "Pd", "Pd", "Pd", "Pd", "Pd", "Pd", "Pd", "Pd", "Pd"], "cell": [[8.290332, 0.0, 0.0], [0.0, 8.290332, 0.0], [0.0, -0.829033, 21.45435]], "positions": [[0.693405, 4.903135, 16.175087], [2.076346, 0.77659, 17.340379], [0.696189, 3.026253, 17.941121], [2.075605, 5.393239, 18.465994], [0.69352, -0.651873, 19.166752], [2.079111, 1.635402, 19.908004], [0.69146, 3.971695, 20.501659], [2.07466, 6.28827, 21.099134], [0.692314, 1.092287, 0.408172], [2.078287, 3.383058, 0.999918], [0.676438, 5.719122, 1.593313], [2.077094, 8.009407, 2.343124], [0.708414, 1.959111, 3.05254], [2.082065, 4.367525, 3.482191], [0.695583, 6.568414, 4.14819], [2.0869, 2.629984, 5.324562], [2.077134, 7.171215, 15.605771], [0.695325, 1.257153, 15.040998], [2.076978, 3.498733, 14.335782], [0.695397, 5.821029, 13.626883], [2.078063, -0.135817, 13.033584], [0.69559, 2.155064, 12.376001], [2.076167, 4.451679, 11.69303], [0.695781, 6.777641, 11.056215], [2.078764, 0.780909, 10.41561], [0.691747, 3.080757, 9.752063], [2.075802, 5.400009, 9.099755], [0.699623, 7.715967, 8.433035], [2.079593, 1.704851, 7.817868], [0.696132, 4.054044, 7.147971], [2.068048, 6.30986, 6.4714], [0.677515, 0.375791, 5.735568], [3.459658, 4.906712, 16.171953], [4.842971, 0.77659, 17.340379], [3.459658, 3.020852, 17.921415], [4.843711, 5.393239, 18.465994], [3.459658, -0.657829, 19.160347], [4.840205, 1.635402, 19.908004], [3.459658, 3.97663, 20.468252], [4.844656, 6.28827, 21.099134], [3.459658, 1.072795, 0.404024], [4.841029, 3.383058, 0.999918], [3.459658, 5.743934, 1.563386], [4.842222, 8.009407, 2.343124], [3.459658, 1.966571, 3.050098], [4.837251, 4.367525, 3.482191], [3.459658, 6.583563, 4.173562], [4.832416, 2.629984, 5.324562], [4.842182, 7.171215, 15.605771], [3.459658, 1.257779, 15.042638], [4.842338, 3.498733, 14.335782], [3.459658, 5.819634, 13.626135], [4.841253, -0.135817, 13.033584], [3.459658, 2.155092, 12.382022], [4.843149, 4.451679, 11.69303], [3.459658, 6.771659, 11.057946], [4.840552, 0.780909, 10.41561], [3.459658, 3.086325, 9.762012], [4.843515, 5.400009, 9.099755], [3.459658, 7.693569, 8.442481], [4.839723, 1.704851, 7.817868], [3.459658, 4.055709, 7.143689], [4.851269, 6.30986, 6.4714], [3.459658, 0.32664, 5.795744], [6.225912, 4.903135, 16.175087], [7.604824, 0.78313, 17.348042], [6.223128, 3.026253, 17.941121], [7.604824, 5.391785, 18.477125], [6.225796, -0.651873, 19.166752], [7.604824, 1.645238, 19.927137], [6.227857, 3.971695, 20.501659], [7.604824, 6.289885, 21.114036], [6.227002, 1.092287, 0.408172], [7.604824, 3.40023, 1.105403], [6.242878, 5.719122, 1.593313], [7.604824, 8.021081, 2.346235], [6.210902, 1.959111, 3.05254], [7.604824, 4.581564, 4.250041], [6.223733, 6.568414, 4.14819], [7.604824, 2.729598, 5.206979], [7.604824, 7.176124, 15.609257], [6.223991, 1.257153, 15.040998], [7.604824, 3.498901, 14.33215], [6.223919, 5.821029, 13.626883], [7.604824, -0.134258, 13.030476], [6.223726, 2.155064, 12.376001], [7.604824, 4.453962, 11.689645], [6.223535, 6.777641, 11.056215], [7.604824, 0.784809, 10.402303], [6.22757, 3.080757, 9.752063], [7.604824, 5.406279, 9.100751], [6.219693, 7.715967, 8.433035], [7.604824, 1.71884, 7.760797], [6.223184, 4.054044, 7.147971], [7.604824, 6.359686, 6.505634], [6.241802, 0.375791, 5.735568]]}, "relaxed_by_dft_angstrom": {"symbols": ["Pd", "Pd", "Pd", "Pd", "Pd", "Pd", "Pd", "Pd", "Pd", "Pd", "Pd", "Pd", "Pd", "Pd", "Pd", "Pd", "Pd", "Pd", "Pd", "Pd", "Pd", "Pd", "Pd", "Pd", "Pd", "Pd", "Pd", "Pd", "Pd", "Pd", "Pd", "Pd", "Pd", "Pd", "Pd", "Pd", "Pd", "Pd", "Pd", "Pd", "Pd", "Pd", "Pd", "Pd", "Pd", "Pd", "Pd", "Pd", "Pd", "Pd", "Pd", "Pd", "Pd", "Pd", "Pd", "Pd", "Pd", "Pd", "Pd", "Pd", "Pd", "Pd", "Pd", "Pd", "Pd", "Pd", "Pd", "Pd", "Pd", "Pd", "Pd", "Pd", "Pd", "Pd", "Pd", "Pd", "Pd", "F", "Pd", "Pd", "Pd", "Pd", "Pd", "Pd", "Pd", "Pd", "Pd", "Pd", "Pd", "Pd", "Pd", "Pd", "Pd", "Pd", "Pd", "Pd"], "cell": [[8.290332, 0.0, 0.0], [0.0, 8.290332, 0.0], [0.0, -0.829033, 21.45435]], "positions": [[0.692737, 4.90572, 16.176716], [2.076773, 0.762289, 17.343023], [0.695827, 3.016719, 17.936876], [2.075616, 5.382331, 18.465266], [0.693246, -0.659698, 19.166987], [2.079206, 1.636254, 19.908564], [0.690555, 3.969014, 20.505091], [2.074439, 6.287512, 21.100813], [0.69237, 1.102518, 0.40257], [2.072445, 3.392633, 1.013496], [0.676168, 5.726212, 1.596836], [2.082191, 8.025526, 2.329497], [0.707684, 1.965731, 3.060266], [2.076077, 4.394775, 3.508994], [0.690526, 6.604646, 4.144859], [2.087288, 2.618367, 5.322587], [2.077457, 7.168848, 15.595948], [0.69452, 1.25318, 15.046478], [2.076739, 3.498813, 14.339504], [0.69582, 5.82229, 13.621629], [2.078212, -0.135717, 13.027279], [0.695136, 2.157286, 12.383424], [2.076016, 4.452638, 11.696585], [0.695873, 6.772863, 11.042409], [2.078974, 0.783492, 10.423587], [0.69226, 3.082013, 9.754804], [2.0749, 5.392319, 9.08931], [0.697774, 7.709288, 8.431559], [2.07932, 1.706898, 7.829455], [0.695321, 4.049527, 7.141824], [2.069844, 6.29477, 6.458189], [0.679788, 0.370369, 5.772101], [3.459658, 4.907794, 16.17202], [4.842543, 0.762289, 17.343023], [3.459658, 3.012455, 17.917486], [4.8437, 5.382331, 18.465266], [3.459658, -0.664433, 19.160042], [4.84011, 1.636254, 19.908564], [3.459658, 3.973178, 20.468373], [4.844877, 6.287512, 21.100813], [3.459658, 1.084225, 0.391857], [4.846871, 3.392633, 1.013496], [3.459658, 5.74206, 1.56511], [4.837125, 8.025526, 2.329497], [3.459658, 1.996336, 3.041884], [4.843239, 4.394775, 3.508994], [3.459658, 6.625507, 4.164939], [4.832029, 2.618367, 5.322587], [4.841859, 7.168848, 15.595948], [3.459658, 1.254989, 15.048013], [4.842577, 3.498813, 14.339504], [3.459658, 5.820587, 13.620579], [4.841104, -0.135717, 13.027279], [3.459658, 2.157955, 12.388829], [4.8433, 4.452638, 11.696585], [3.459658, 6.766533, 11.045803], [4.840342, 0.783492, 10.423587], [3.459658, 3.087705, 9.763872], [4.844416, 5.392319, 9.08931], [3.459658, 7.686453, 8.447969], [4.839996, 1.706898, 7.829455], [3.459658, 4.045791, 7.139907], [4.849472, 6.29477, 6.458189], [3.459658, 0.326929, 5.833053], [6.226579, 4.90572, 16.176716], [7.604824, 0.767655, 17.350857], [6.223489, 3.016719, 17.936876], [7.604824, 5.375777, 18.481906], [6.22607, -0.659698, 19.166987], [7.604824, 1.647047, 19.929978], [6.228762, 3.969014, 20.505091], [7.604824, 6.293274, 21.118647], [6.226946, 1.102518, 0.40257], [7.604824, 3.402438, 1.122331], [6.243148, 5.726212, 1.596836], [7.604824, 8.033522, 2.333453], [6.211632, 1.965731, 3.060266], [7.604824, 4.525761, 4.141224], [6.22879, 6.604646, 4.144859], [7.604824, 2.736202, 5.216871], [7.604824, 7.173137, 15.598719], [6.224796, 1.25318, 15.046478], [7.604824, 3.499665, 14.336171], [6.223496, 5.82229, 13.621629], [7.604824, -0.135385, 13.025168], [6.22418, 2.157286, 12.383424], [7.604824, 4.453916, 11.69419], [6.223444, 6.772863, 11.042409], [7.604824, 0.786491, 10.410403], [6.227056, 3.082013, 9.754804], [7.604824, 5.39928, 9.09243], [6.221542, 7.709288, 8.431559], [7.604824, 1.72585, 7.777591], [6.223995, 4.049527, 7.141824], [7.604824, 6.339954, 6.48234], [6.239528, 0.370369, 5.772101]]}}, {"cell": "Σ9(221) tilt boundary with one F", "site": "in place of one Pd, 0.8 Å from site 1, with like sites only 2.76 Å apart, 3 neighbours at 2.12–2.30 Å and the next at 2.82", "energy_from_the_grain_eV": -0.641, "k_mesh": [4, 4, 2], "energy_eV": -664445.1002010687, "stress_GPa": [[1.4964, -0.0, 0.0], [-0.0, 0.8151, -0.2007], [0.0, -0.2007, 0.0333]], "total_site_moment_bohr_magnetons": 0.0, "start_made_by": "relaxation in the learned potential PET-OMat", "start_angstrom": {"symbols": ["F", "Pd", "Pd", "Pd", "Pd", "Pd", "Pd", "Pd", "Pd", "Pd", "Pd", "Pd", "Pd", "Pd", "Pd", "Pd", "Pd", "Pd", "Pd", "Pd", "Pd", "Pd", "Pd", "Pd", "Pd", "Pd", "Pd", "Pd", "Pd", "Pd", "Pd", "Pd", "Pd", "Pd", "Pd", "Pd", "Pd", "Pd", "Pd", "Pd", "Pd", "Pd", "Pd", "Pd", "Pd", "Pd", "Pd", "Pd", "Pd", "Pd", "Pd", "Pd", "Pd", "Pd", "Pd", "Pd", "Pd", "Pd", "Pd", "Pd", "Pd", "Pd", "Pd", "Pd", "Pd", "Pd", "Pd", "Pd", "Pd", "Pd", "Pd", "Pd", "Pd", "Pd", "Pd", "Pd", "Pd", "Pd", "Pd", "Pd", "Pd", "Pd", "Pd", "Pd", "Pd", "Pd", "Pd", "Pd", "Pd", "Pd", "Pd", "Pd", "Pd", "Pd", "Pd", "Pd"], "cell": [[8.290332, 0.0, 0.0], [0.0, 8.290332, 0.0], [0.0, -0.829033, 21.45435]], "positions": [[0.696214, 3.958228, 16.011067], [2.067541, 0.897658, 17.308384], [0.696214, 3.201625, 17.95971], [2.079301, 5.543416, 18.37259], [0.696214, -0.53814, 19.131526], [2.066126, 1.758713, 19.896628], [0.696214, 4.117379, 20.456424], [2.07661, 6.407242, 21.076598], [0.696214, 1.201318, 0.375784], [2.076368, 3.516985, 0.998935], [0.696214, 5.85244, 1.573092], [2.077444, 8.145519, 2.322819], [0.696214, 2.100366, 3.011472], [2.077727, 4.465996, 3.560021], [0.696214, 6.712954, 4.146487], [2.076441, 2.572021, 5.310793], [2.041965, 7.061828, 15.767522], [0.696214, 1.079155, 14.986841], [2.101707, 3.404358, 14.322257], [0.696214, 5.758929, 13.737233], [2.082607, -0.244956, 13.056879], [0.696214, 2.064681, 12.384649], [2.071312, 4.401258, 11.736557], [0.696214, 6.696454, 11.082117], [2.07869, 0.703551, 10.432123], [0.696214, 3.028106, 9.797448], [2.077486, 5.324823, 9.109208], [0.696214, 7.614096, 8.461312], [2.077781, 1.662244, 7.863233], [0.696214, 3.981396, 7.150414], [2.077583, 6.223616, 6.446934], [0.696214, 0.307052, 5.891575], [3.474777, 4.859198, 16.153725], [4.84138, 0.883646, 17.318099], [3.466057, 3.108576, 17.981342], [4.84138, 5.514654, 18.430657], [3.45534, -0.536429, 19.140284], [4.84138, 1.739725, 19.920954], [3.456648, 4.110456, 20.4741], [4.84138, 6.409391, 21.084378], [3.455997, 1.202932, 0.382036], [4.84138, 3.517269, 1.009566], [3.459561, 5.853622, 1.578093], [4.84138, 8.147273, 2.32674], [3.458909, 2.100619, 3.015678], [4.84138, 4.467809, 3.566107], [3.458389, 6.714227, 4.147006], [4.84138, 2.570971, 5.311377], [4.84138, 7.143981, 15.688557], [3.45732, 1.152606, 15.014222], [4.84138, 3.417395, 14.344809], [3.459561, 5.771393, 13.670196], [4.84138, -0.216615, 13.041109], [3.453642, 2.085119, 12.392638], [4.84138, 4.393799, 11.723632], [3.460452, 6.698737, 11.070846], [4.84138, 0.717153, 10.440235], [3.456725, 3.031356, 9.794363], [4.84138, 5.325136, 9.10283], [3.460729, 7.61805, 8.45799], [4.84138, 1.663394, 7.864404], [3.45922, 3.981987, 7.146577], [4.84138, 6.224324, 6.445241], [3.45966, 0.30935, 5.88902], [6.207983, 4.859198, 16.153725], [7.615219, 0.897658, 17.308384], [6.216704, 3.108576, 17.981342], [7.603459, 5.543416, 18.37259], [6.22742, -0.536429, 19.140284], [7.616634, 1.758713, 19.896628], [6.226112, 4.110456, 20.4741], [7.60615, 6.407242, 21.076598], [6.226763, 1.202932, 0.382036], [7.606392, 3.516985, 0.998935], [6.223199, 5.853622, 1.578093], [7.605316, 8.145519, 2.322819], [6.223851, 2.100619, 3.015678], [7.605033, 4.465996, 3.560021], [6.224372, 6.714227, 4.147006], [7.60632, 2.572021, 5.310793], [7.640795, 7.061828, 15.767522], [6.22544, 1.152606, 15.014222], [7.581053, 3.404358, 14.322257], [6.223199, 5.771393, 13.670196], [7.600153, -0.244956, 13.056879], [6.229118, 2.085119, 12.392638], [7.611448, 4.401258, 11.736557], [6.222309, 6.698737, 11.070846], [7.60407, 0.703551, 10.432123], [6.226036, 3.031356, 9.794363], [7.605274, 5.324823, 9.109208], [6.222031, 7.61805, 8.45799], [7.604979, 1.662244, 7.863233], [6.223541, 3.981987, 7.146577], [7.605177, 6.223616, 6.446934], [6.2231, 0.30935, 5.88902]]}, "relaxed_by_dft_angstrom": {"symbols": ["F", "Pd", "Pd", "Pd", "Pd", "Pd", "Pd", "Pd", "Pd", "Pd", "Pd", "Pd", "Pd", "Pd", "Pd", "Pd", "Pd", "Pd", "Pd", "Pd", "Pd", "Pd", "Pd", "Pd", "Pd", "Pd", "Pd", "Pd", "Pd", "Pd", "Pd", "Pd", "Pd", "Pd", "Pd", "Pd", "Pd", "Pd", "Pd", "Pd", "Pd", "Pd", "Pd", "Pd", "Pd", "Pd", "Pd", "Pd", "Pd", "Pd", "Pd", "Pd", "Pd", "Pd", "Pd", "Pd", "Pd", "Pd", "Pd", "Pd", "Pd", "Pd", "Pd", "Pd", "Pd", "Pd", "Pd", "Pd", "Pd", "Pd", "Pd", "Pd", "Pd", "Pd", "Pd", "Pd", "Pd", "Pd", "Pd", "Pd", "Pd", "Pd", "Pd", "Pd", "Pd", "Pd", "Pd", "Pd", "Pd", "Pd", "Pd", "Pd", "Pd", "Pd", "Pd", "Pd"], "cell": [[8.290332, 0.0, 0.0], [0.0, 8.290332, 0.0], [0.0, -0.829033, 21.45435]], "positions": [[0.696214, 4.079561, 16.018558], [2.067357, 0.886939, 17.306539], [0.696214, 3.185031, 17.940772], [2.077192, 5.523302, 18.3714], [0.696214, -0.552052, 19.125179], [2.064717, 1.753214, 19.895705], [0.696214, 4.113337, 20.455856], [2.076255, 6.4034, 21.079463], [0.696214, 1.200506, 0.370212], [2.075658, 3.516283, 0.999192], [0.696214, 5.850977, 1.570415], [2.077703, 8.152527, 2.318802], [0.696214, 2.108938, 3.018128], [2.078221, 4.474225, 3.562147], [0.696214, 6.728506, 4.139217], [2.077016, 2.578684, 5.314914], [2.039661, 7.060196, 15.766694], [0.696214, 1.093373, 14.993039], [2.09932, 3.393349, 14.331432], [0.696214, 5.745882, 13.742472], [2.080714, -0.246297, 13.060885], [0.696214, 2.065754, 12.385163], [2.070436, 4.400166, 11.738482], [0.696214, 6.691216, 11.080637], [2.078629, 0.704936, 10.443845], [0.696214, 3.029802, 9.795427], [2.076983, 5.32382, 9.105382], [0.696214, 7.614538, 8.464547], [2.077393, 1.660066, 7.868415], [0.696214, 3.983052, 7.151958], [2.077372, 6.228193, 6.438988], [0.696214, 0.313794, 5.896137], [3.469071, 4.849502, 16.147773], [4.84138, 0.864473, 17.322472], [3.466788, 3.09763, 17.977304], [4.84138, 5.500999, 18.421747], [3.452945, -0.55219, 19.136302], [4.84138, 1.729841, 19.920802], [3.456906, 4.105786, 20.467102], [4.84138, 6.407531, 21.086555], [3.45503, 1.202265, 0.378856], [4.84138, 3.518287, 1.008093], [3.458875, 5.854111, 1.57344], [4.84138, 8.152921, 2.325349], [3.459736, 2.109085, 3.020261], [4.84138, 4.475358, 3.564157], [3.458754, 6.726976, 4.142636], [4.84138, 2.578017, 5.314823], [4.84138, 7.134545, 15.674202], [3.461237, 1.151989, 15.019098], [4.84138, 3.422783, 14.342422], [3.455753, 5.770695, 13.66607], [4.84138, -0.219394, 13.039767], [3.452232, 2.087817, 12.400374], [4.84138, 4.392655, 11.72651], [3.461741, 6.695025, 11.064374], [4.84138, 0.722469, 10.454698], [3.455983, 3.029998, 9.7933], [4.84138, 5.323305, 9.098798], [3.46083, 7.618784, 8.463865], [4.84138, 1.662323, 7.871275], [3.459083, 3.984117, 7.149997], [4.84138, 6.229198, 6.440192], [3.459497, 0.315389, 5.894694], [6.213689, 4.849502, 16.147773], [7.615403, 0.886939, 17.306539], [6.215972, 3.09763, 17.977304], [7.605568, 5.523302, 18.3714], [6.229815, -0.55219, 19.136302], [7.618043, 1.753214, 19.895705], [6.225854, 4.105786, 20.467102], [7.606505, 6.4034, 21.079463], [6.227731, 1.202265, 0.378856], [7.607102, 3.516283, 0.999192], [6.223885, 5.854111, 1.57344], [7.605057, 8.152527, 2.318802], [6.223024, 2.109085, 3.020261], [7.604539, 4.474225, 3.562147], [6.224006, 6.726976, 4.142636], [7.605744, 2.578684, 5.314914], [7.643099, 7.060196, 15.766694], [6.221523, 1.151989, 15.019098], [7.58344, 3.393349, 14.331432], [6.227007, 5.770695, 13.66607], [7.602046, -0.246297, 13.060885], [6.230528, 2.087817, 12.400374], [7.612324, 4.400166, 11.738482], [6.221019, 6.695025, 11.064374], [7.604131, 0.704936, 10.443845], [6.226777, 3.029998, 9.7933], [7.605777, 5.32382, 9.105382], [6.22193, 7.618784, 8.463865], [7.605367, 1.660066, 7.868415], [6.223677, 3.984117, 7.149997], [7.605388, 6.228193, 6.438988], [6.223263, 0.315389, 5.894694]]}}, {"cell": "clean Σ5(100) twist boundary", "k_mesh": [4, 4, 2], "energy_eV": -698565.9906423743, "stress_GPa": [[2.1605, 0.0, -0.0], [0.0, 2.1605, -0.0], [-0.0, -0.0, -0.3227]], "total_site_moment_bohr_magnetons": 0.0, "start_made_by": "relaxation in the learned potential PET-OMat", "start_angstrom": {"symbols": ["Pd", "Pd", "Pd", "Pd", "Pd", "Pd", "Pd", "Pd", "Pd", "Pd", "Pd", "Pd", "Pd", "Pd", "Pd", "Pd", "Pd", "Pd", "Pd", "Pd", "Pd", "Pd", "Pd", "Pd", "Pd", "Pd", "Pd", "Pd", "Pd", "Pd", "Pd", "Pd", "Pd", "Pd", "Pd", "Pd", "Pd", "Pd", "Pd", "Pd", "Pd", "Pd", "Pd", "Pd", "Pd", "Pd", "Pd", "Pd", "Pd", "Pd", "Pd", "Pd", "Pd", "Pd", "Pd", "Pd", "Pd", "Pd", "Pd", "Pd", "Pd", "Pd", "Pd", "Pd", "Pd", "Pd", "Pd", "Pd", "Pd", "Pd", "Pd", "Pd", "Pd", "Pd", "Pd", "Pd", "Pd", "Pd", "Pd", "Pd", "Pd", "Pd", "Pd", "Pd", "Pd", "Pd", "Pd", "Pd", "Pd", "Pd", "Pd", "Pd", "Pd", "Pd", "Pd", "Pd", "Pd", "Pd", "Pd", "Pd"], "cell": [[8.290332, -2.763444, 0.0], [2.763444, 8.290332, 0.0], [0.0, 0.0, 20.149965]], "positions": [[8.56476, 2.975949, 16.29639], [3.108449, 2.921573, 16.29639], [2.983496, 5.668816, 16.29639], [0.290629, 0.087552, 16.29639], [8.57286, 0.150028, 16.052648], [9.954582, 4.295194, 18.255777], [4.441888, 4.322598, 18.193083], [7.218542, 1.517556, 18.193083], [1.636847, 1.545944, 18.193083], [1.650056, 4.267791, 18.193083], [0.291042, 0.158407, 0.010565], [8.57286, 0.150028, 0.010565], [8.564347, 2.905094, 0.010565], [3.037594, 2.921986, 0.010565], [3.054351, 5.668403, 0.010565], [1.636847, 1.545944, 1.978013], [1.650056, 4.267791, 1.978013], [9.954582, 4.295194, 1.915319], [4.441888, 4.322598, 1.978013], [7.218542, 1.517556, 1.978013], [3.108449, 2.921573, 3.874706], [2.983496, 5.668816, 3.874706], [5.817517, 2.850996, 3.874706], [8.57286, 0.150028, 4.118448], [8.56476, 2.975949, 3.874706], [8.25255, 2.039318, 13.949689], [2.171818, 3.233783, 13.949689], [9.954582, 4.295194, 14.193431], [6.683571, -0.170282, 13.949689], [0.602839, 1.024183, 13.949689], [1.945682, 5.154667, 12.052995], [4.146263, 3.435722, 12.052995], [6.331666, 1.813182, 12.052995], [8.57286, 0.150028, 11.990302], [8.050611, 4.013763, 12.052995], [6.626639, -0.1281, 10.085548], [0.560657, 0.967251, 10.085548], [8.294732, 2.09625, 10.085548], [2.22875, 3.191601, 10.085548], [9.954582, 4.295194, 10.085548], [8.57286, 0.150028, 8.180794], [2.523723, 1.250319, 8.118101], [1.945682, 5.154667, 8.118101], [4.146263, 3.435722, 8.118101], [6.331666, 1.813182, 8.118101], [2.171818, 3.233783, 6.221407], [9.954582, 4.295194, 5.977665], [6.683571, -0.170282, 6.221407], [0.602839, 1.024183, 6.221407], [8.25255, 2.039318, 6.221407], [3.037872, 0.212505, 16.29639], [8.635337, 5.685017, 16.29639], [5.74694, 0.141928, 16.29639], [5.817517, 2.850996, 16.29639], [5.809416, 5.676916, 16.052648], [4.427694, 1.53175, 18.255777], [7.205332, -1.20429, 18.193083], [4.455098, 7.044445, 18.193083], [7.163735, 4.309388, 18.193083], [4.4135, -1.259097, 18.193083], [5.81793, 2.921851, 0.010565], [5.809416, 5.676916, 0.010565], [3.037459, 0.14165, 0.010565], [8.564482, 5.68543, 0.010565], [5.817795, 0.141515, 0.010565], [7.163735, 4.309388, 1.978013], [4.4135, -1.259097, 1.978013], [4.427694, 1.53175, 1.915319], [7.205332, -1.20429, 1.978013], [4.455098, 7.044445, 1.978013], [8.635337, 5.685017, 3.874706], [5.74694, 0.141928, 3.874706], [0.290629, 0.087552, 3.874706], [5.809416, 5.676916, 4.118448], [3.037872, 0.212505, 3.874706], [2.725662, -0.724126, 13.949689], [7.698706, 5.997227, 13.949689], [4.427694, 1.53175, 14.193431], [3.920127, 5.356606, 13.949689], [6.129727, 3.787627, 13.949689], [4.709126, -0.372221, 12.052995], [6.909707, -2.091166, 12.052995], [3.568222, 7.34007, 12.052995], [5.809416, 5.676916, 11.990302], [2.523723, 1.250319, 12.052995], [3.863195, 5.398788, 10.085548], [6.087545, 3.730695, 10.085548], [2.767844, -0.667194, 10.085548], [7.755638, 5.955045, 10.085548], [4.427694, 1.53175, 10.085548], [5.809416, 5.676916, 8.180794], [8.050611, 4.013763, 8.118101], [4.709126, -0.372221, 8.118101], [6.909707, -2.091166, 8.118101], [3.568222, 7.34007, 8.118101], [7.698706, 5.997227, 6.221407], [4.427694, 1.53175, 5.977665], [3.920127, 5.356606, 6.221407], [6.129727, 3.787627, 6.221407], [2.725662, -0.724126, 6.221407]]}, "relaxed_by_dft_angstrom": {"symbols": ["Pd", "Pd", "Pd", "Pd", "Pd", "Pd", "Pd", "Pd", "Pd", "Pd", "Pd", "Pd", "Pd", "Pd", "Pd", "Pd", "Pd", "Pd", "Pd", "Pd", "Pd", "Pd", "Pd", "Pd", "Pd", "Pd", "Pd", "Pd", "Pd", "Pd", "Pd", "Pd", "Pd", "Pd", "Pd", "Pd", "Pd", "Pd", "Pd", "Pd", "Pd", "Pd", "Pd", "Pd", "Pd", "Pd", "Pd", "Pd", "Pd", "Pd", "Pd", "Pd", "Pd", "Pd", "Pd", "Pd", "Pd", "Pd", "Pd", "Pd", "Pd", "Pd", "Pd", "Pd", "Pd", "Pd", "Pd", "Pd", "Pd", "Pd", "Pd", "Pd", "Pd", "Pd", "Pd", "Pd", "Pd", "Pd", "Pd", "Pd", "Pd", "Pd", "Pd", "Pd", "Pd", "Pd", "Pd", "Pd", "Pd", "Pd", "Pd", "Pd", "Pd", "Pd", "Pd", "Pd", "Pd", "Pd", "Pd", "Pd"], "cell": [[8.290332, -2.763444, 0.0], [2.763444, 8.290332, 0.0], [0.0, 0.0, 20.149965]], "positions": [[8.561936, 2.984952, 16.293233], [3.117452, 2.924397, 16.293233], [2.974493, 5.665992, 16.293233], [0.293453, 0.078549, 16.293233], [8.57286, 0.150028, 16.050389], [9.954582, 4.295194, 18.257148], [4.439693, 4.324836, 18.194437], [7.22078, 1.519752, 18.194437], [1.634609, 1.543749, 18.194437], [1.652252, 4.265553, 18.194437], [0.287101, 0.160391, 0.010565], [8.57286, 0.150028, 0.010565], [8.568288, 2.90311, 0.010565], [3.03561, 2.918045, 0.010565], [3.056334, 5.672344, 0.010565], [1.634609, 1.543749, 1.976659], [1.652252, 4.265553, 1.976659], [9.954582, 4.295194, 1.913948], [4.439693, 4.324836, 1.976659], [7.22078, 1.519752, 1.976659], [3.117452, 2.924397, 3.877863], [2.974493, 5.665992, 3.877863], [5.820341, 2.841993, 3.877863], [8.57286, 0.150028, 4.120707], [8.561936, 2.984952, 3.877863], [8.244889, 2.03381, 13.952845], [2.16631, 3.241444, 13.952845], [9.954582, 4.295194, 14.19569], [6.689079, -0.177943, 13.952845], [0.6105, 1.029691, 13.952845], [1.948781, 5.15514, 12.051642], [4.143164, 3.435249, 12.051642], [6.331193, 1.816281, 12.051642], [8.57286, 0.150028, 11.988931], [8.051084, 4.010664, 12.051642], [6.627417, -0.123757, 10.085548], [0.556313, 0.968029, 10.085548], [8.299075, 2.095472, 10.085548], [2.227972, 3.187257, 10.085548], [9.954582, 4.295194, 10.085548], [8.57286, 0.150028, 8.182165], [2.524196, 1.24722, 8.119454], [1.948781, 5.15514, 8.119454], [4.143164, 3.435249, 8.119454], [6.331193, 1.816281, 8.119454], [2.16631, 3.241444, 6.21825], [9.954582, 4.295194, 5.975406], [6.689079, -0.177943, 6.21825], [0.6105, 1.029691, 6.21825], [8.244889, 2.03381, 6.21825], [3.035048, 0.221508, 16.293233], [8.64434, 5.687841, 16.293233], [5.737937, 0.139104, 16.293233], [5.820341, 2.841993, 16.293233], [5.809416, 5.676916, 16.050389], [4.427694, 1.53175, 18.257148], [7.203137, -1.202052, 18.194437], [4.457336, 7.04664, 18.194437], [7.161497, 4.307193, 18.194437], [4.415696, -1.261335, 18.194437], [5.813989, 2.923835, 0.010565], [5.809416, 5.676916, 0.010565], [3.0414, 0.139666, 0.010565], [8.562498, 5.681489, 0.010565], [5.819778, 0.145456, 0.010565], [7.161497, 4.307193, 1.976659], [4.415696, -1.261335, 1.976659], [4.427694, 1.53175, 1.913948], [7.203137, -1.202052, 1.976659], [4.457336, 7.04664, 1.976659], [8.64434, 5.687841, 3.877863], [5.737937, 0.139104, 3.877863], [0.293453, 0.078549, 3.877863], [5.809416, 5.676916, 4.120707], [3.035048, 0.221508, 3.877863], [2.718001, -0.729634, 13.952845], [7.693198, 6.004888, 13.952845], [4.427694, 1.53175, 14.19569], [3.925635, 5.348945, 13.952845], [6.137388, 3.793135, 13.952845], [4.712225, -0.371748, 12.051642], [6.906608, -2.091639, 12.051642], [3.567749, 7.343169, 12.051642], [5.809416, 5.676916, 11.988931], [2.524196, 1.24722, 12.051642], [3.863973, 5.403131, 10.085548], [6.083201, 3.731473, 10.085548], [2.772187, -0.667972, 10.085548], [7.75486, 5.950701, 10.085548], [4.427694, 1.53175, 10.085548], [5.809416, 5.676916, 8.182165], [8.051084, 4.010664, 8.119454], [4.712225, -0.371748, 8.119454], [6.906608, -2.091639, 8.119454], [3.567749, 7.343169, 8.119454], [7.693198, 6.004888, 6.21825], [4.427694, 1.53175, 5.975406], [3.925635, 5.348945, 6.21825], [6.137388, 3.793135, 6.21825], [2.718001, -0.729634, 6.21825]]}}, {"cell": "Σ5(100) twist boundary with one F", "site": "in place of one Pd, 0.7 Å from site 1, with like sites only 2.55 Å apart, 4 neighbours at 2.14–2.50 Å and the next at 2.89", "energy_from_the_grain_eV": -0.579, "k_mesh": [4, 4, 2], "energy_eV": -692387.8364138613, "stress_GPa": [[2.3067, 0.0874, 0.2412], [0.0874, 2.3753, 0.0516], [0.2412, 0.0516, 0.0649]], "total_site_moment_bohr_magnetons": 0.0, "start_made_by": "relaxation in the learned potential PET-OMat", "start_angstrom": {"symbols": ["Pd", "Pd", "Pd", "Pd", "Pd", "Pd", "Pd", "Pd", "Pd", "Pd", "Pd", "Pd", "Pd", "Pd", "Pd", "Pd", "Pd", "Pd", "Pd", "Pd", "Pd", "Pd", "Pd", "Pd", "Pd", "Pd", "Pd", "Pd", "Pd", "Pd", "Pd", "Pd", "Pd", "Pd", "Pd", "Pd", "Pd", "Pd", "Pd", "Pd", "Pd", "Pd", "Pd", "Pd", "Pd", "Pd", "Pd", "Pd", "Pd", "Pd", "Pd", "F", "Pd", "Pd", "Pd", "Pd", "Pd", "Pd", "Pd", "Pd", "Pd", "Pd", "Pd", "Pd", "Pd", "Pd", "Pd", "Pd", "Pd", "Pd", "Pd", "Pd", "Pd", "Pd", "Pd", "Pd", "Pd", "Pd", "Pd", "Pd", "Pd", "Pd", "Pd", "Pd", "Pd", "Pd", "Pd", "Pd", "Pd", "Pd", "Pd", "Pd", "Pd", "Pd", "Pd", "Pd", "Pd", "Pd", "Pd", "Pd"], "cell": [[8.290332, -2.763444, 0.0], [2.763444, 8.290332, 0.0], [0.0, 0.0, 20.149965]], "positions": [[8.515447, 2.956115, 16.343866], [3.069217, 2.887606, 16.324508], [2.9243, 5.623655, 16.287402], [0.26414, 0.061873, 16.299016], [8.536035, 0.148303, 16.074422], [9.91278, 4.284218, 18.250609], [4.399245, 4.299856, 18.213796], [7.165037, 1.478632, 18.199024], [1.567632, 1.523149, 18.21237], [1.61186, 4.24825, 18.218351], [0.233315, 0.141568, 0.008301], [8.519196, 0.127071, 0.015262], [8.5256, 2.886881, 0.006951], [2.991045, 2.893703, 0.017615], [3.020103, 5.652264, 0.023057], [1.592394, 1.522188, 1.97525], [1.611137, 4.250265, 1.977281], [9.921053, 4.277572, 1.920124], [4.402948, 4.308303, 1.979478], [7.179152, 1.497987, 1.980427], [3.080706, 2.901878, 3.873977], [2.94036, 5.641448, 3.894035], [5.782595, 2.833012, 3.88276], [8.55149, 0.146164, 4.124775], [8.524424, 2.971544, 3.88135], [8.309083, 2.074543, 13.96198], [2.207538, 3.28455, 13.965503], [10.10078, 4.23679, 14.108507], [6.737263, -0.091601, 13.968239], [0.650918, 1.078013, 13.975001], [1.998258, 5.173319, 12.037626], [4.198191, 3.469532, 12.0606], [6.375329, 1.859725, 12.064955], [8.609867, 0.180151, 11.996679], [8.092934, 4.06932, 12.093091], [6.659665, -0.094599, 10.1061], [0.587302, 1.002651, 10.09815], [8.332318, 2.130597, 10.099344], [2.268545, 3.221101, 10.093227], [9.986398, 4.334563, 10.106026], [8.602438, 0.17663, 8.195295], [2.556336, 1.280022, 8.132905], [1.984079, 5.186714, 8.139346], [4.181784, 3.467156, 8.127835], [6.363225, 1.84972, 8.132975], [2.194381, 3.276156, 6.228578], [9.967315, 4.314586, 5.986257], [6.715223, -0.140835, 6.228426], [0.640752, 1.055376, 6.218295], [8.279496, 2.058931, 6.239038], [2.975078, 0.19775, 16.315165], [8.884277, 5.317575, 15.710767], [5.661546, 0.124033, 16.280418], [5.776954, 2.841513, 16.308296], [5.728026, 5.665179, 16.094599], [4.380225, 1.49864, 18.268183], [7.116565, -1.252853, 18.145976], [4.411348, 7.02113, 18.211357], [7.131081, 4.301053, 18.189864], [4.389116, -1.307211, 18.160021], [5.772549, 2.894624, 0.017403], [5.779789, 5.657357, 0.010534], [2.996788, 0.116428, 0.016756], [8.523827, 5.659191, 0.002705], [5.77587, 0.108857, 0.001156], [7.126328, 4.286481, 1.975665], [4.382137, -1.279638, 1.97971], [4.394602, 1.508523, 1.915665], [7.162253, -1.220194, 1.984018], [4.420205, 7.027153, 1.982831], [8.611285, 5.663912, 3.877357], [5.704641, 0.117355, 3.896293], [0.26085, 0.067789, 3.889051], [5.78808, 5.673974, 4.125203], [3.000953, 0.210904, 3.878702], [2.715941, -0.67422, 13.954406], [7.694301, 6.142384, 14.145889], [4.437157, 1.566387, 14.205465], [3.990836, 5.358709, 13.961541], [6.198555, 3.825802, 13.988697], [4.751053, -0.349575, 12.091111], [6.925751, -2.050584, 12.103519], [3.619536, 7.379955, 12.038506], [5.883355, 5.715431, 12.034804], [2.564694, 1.291452, 12.053804], [3.919018, 5.435544, 10.098738], [6.129524, 3.771409, 10.104659], [2.816794, -0.637386, 10.1022], [7.79429, 5.986203, 10.103281], [4.470501, 1.563288, 10.10177], [5.845187, 5.704614, 8.189702], [8.08258, 4.044259, 8.130981], [4.746598, -0.340468, 8.134059], [6.938004, -2.06095, 8.127304], [3.599292, 7.376573, 8.135312], [7.718863, 6.040973, 6.225241], [4.439398, 1.553258, 5.985717], [3.950606, 5.385617, 6.228539], [6.170058, 3.816557, 6.21281], [2.747475, -0.701767, 6.235432]]}, "relaxed_by_dft_angstrom": {"symbols": ["Pd", "Pd", "Pd", "Pd", "Pd", "Pd", "Pd", "Pd", "Pd", "Pd", "Pd", "Pd", "Pd", "Pd", "Pd", "Pd", "Pd", "Pd", "Pd", "Pd", "Pd", "Pd", "Pd", "Pd", "Pd", "Pd", "Pd", "Pd", "Pd", "Pd", "Pd", "Pd", "Pd", "Pd", "Pd", "Pd", "Pd", "Pd", "Pd", "Pd", "Pd", "Pd", "Pd", "Pd", "Pd", "Pd", "Pd", "Pd", "Pd", "Pd", "Pd", "F", "Pd", "Pd", "Pd", "Pd", "Pd", "Pd", "Pd", "Pd", "Pd", "Pd", "Pd", "Pd", "Pd", "Pd", "Pd", "Pd", "Pd", "Pd", "Pd", "Pd", "Pd", "Pd", "Pd", "Pd", "Pd", "Pd", "Pd", "Pd", "Pd", "Pd", "Pd", "Pd", "Pd", "Pd", "Pd", "Pd", "Pd", "Pd", "Pd", "Pd", "Pd", "Pd", "Pd", "Pd", "Pd", "Pd", "Pd", "Pd"], "cell": [[8.290332, -2.763444, 0.0], [2.763444, 8.290332, 0.0], [0.0, 0.0, 20.149965]], "positions": [[8.522327, 2.983789, 16.338908], [3.071302, 2.897091, 16.322], [2.935232, 5.632152, 16.292257], [0.23073, 0.069879, 16.30318], [8.541639, 0.161746, 16.073524], [9.911574, 4.286891, 18.256193], [4.406164, 4.303892, 18.210238], [7.166783, 1.481572, 18.188022], [1.563271, 1.529531, 18.208403], [1.612771, 4.254023, 18.214941], [0.23169, 0.145041, 0.008179], [8.517308, 0.131662, 0.010984], [8.525811, 2.88879, 0.0064], [2.991616, 2.893484, 0.012475], [3.024071, 5.651423, 0.020953], [1.590346, 1.523306, 1.97532], [1.613783, 4.250155, 1.975775], [9.923637, 4.277653, 1.918499], [4.406474, 4.306206, 1.980181], [7.179026, 1.496805, 1.980029], [3.080177, 2.899568, 3.874268], [2.944285, 5.64179, 3.893341], [5.785908, 2.830987, 3.882681], [8.554489, 0.147519, 4.126083], [8.52928, 2.97052, 3.879813], [8.312406, 2.081182, 13.961808], [2.198979, 3.276746, 13.962111], [10.095281, 4.236722, 14.11733], [6.73944, -0.087626, 13.96511], [0.648684, 1.068857, 13.979177], [1.997933, 5.170901, 12.035481], [4.194822, 3.465353, 12.062567], [6.375923, 1.85932, 12.065691], [8.609586, 0.178475, 11.996847], [8.095761, 4.065884, 12.089017], [6.660201, -0.096994, 10.106187], [0.588936, 1.000209, 10.096695], [8.33131, 2.128887, 10.096758], [2.267338, 3.219138, 10.09488], [9.988141, 4.332421, 10.104555], [8.60351, 0.176411, 8.192645], [2.556313, 1.278911, 8.133672], [1.98364, 5.185694, 8.137741], [4.183048, 3.466743, 8.129433], [6.361066, 1.845612, 8.133103], [2.196363, 3.27527, 6.228937], [9.966508, 4.311477, 5.986766], [6.712454, -0.142632, 6.228493], [0.642832, 1.052364, 6.218176], [8.278568, 2.056787, 6.238504], [2.95744, 0.209105, 16.310129], [8.855535, 5.343474, 15.780318], [5.654051, 0.115614, 16.275513], [5.780221, 2.850143, 16.307058], [5.737831, 5.679339, 16.08474], [4.379972, 1.498796, 18.261727], [7.110738, -1.246776, 18.14053], [4.409289, 7.028319, 18.208594], [7.131236, 4.301968, 18.191263], [4.379369, -1.302792, 18.15704], [5.773801, 2.891816, 0.014058], [5.781268, 5.658467, 0.009478], [2.99403, 0.117568, 0.014541], [8.52194, 5.664305, 0.000872], [5.774956, 0.109372, -0.003413], [7.128464, 4.285357, 1.974303], [4.380521, -1.279573, 1.980835], [4.39208, 1.50723, 1.915961], [7.160887, -1.218826, 1.982963], [4.421117, 7.026021, 1.982976], [8.610661, 5.660842, 3.876153], [5.704289, 0.114981, 3.895652], [0.258657, 0.070153, 3.887858], [5.793558, 5.672044, 4.125706], [2.998439, 0.209537, 3.87968], [2.729991, -0.686504, 13.955241], [7.730473, 6.11212, 14.132089], [4.437961, 1.563979, 14.208671], [3.981009, 5.356371, 13.962141], [6.193436, 3.825087, 13.982571], [4.755194, -0.355027, 12.097022], [6.937152, -2.052812, 12.099181], [3.621109, 7.372958, 12.041952], [5.881949, 5.711338, 12.037409], [2.563786, 1.283143, 12.059773], [3.919062, 5.432978, 10.099032], [6.129609, 3.768366, 10.105419], [2.817343, -0.640128, 10.106192], [7.795907, 5.985179, 10.106669], [4.469458, 1.559537, 10.105826], [5.846264, 5.704195, 8.191146], [8.080701, 4.043048, 8.1307], [4.746267, -0.343199, 8.136173], [6.93959, -2.062956, 8.125831], [3.60047, 7.374263, 8.135146], [7.71987, 6.036007, 6.226464], [4.4371, 1.549964, 5.985571], [3.950913, 5.386084, 6.228553], [6.167782, 3.811726, 6.214505], [2.752885, -0.70418, 6.237026]]}}, {"cell": "Σ5(100) twist boundary with one F", "site": "interstitial, with like sites only 2.60 Å apart, 6 neighbours at 2.15–2.72 Å and the next at 3.15", "energy_from_the_grain_eV": -0.458, "k_mesh": [4, 4, 2], "energy_eV": -699373.4204077367, "stress_GPa": [[0.8136, -0.0765, -0.1262], [-0.0765, 0.608, -0.3441], [-0.1262, -0.3441, -1.396]], "total_site_moment_bohr_magnetons": 0.0, "start_made_by": "relaxation in the learned potential PET-OMat", "start_angstrom": {"symbols": ["Pd", "Pd", "Pd", "Pd", "Pd", "Pd", "Pd", "Pd", "Pd", "Pd", "Pd", "Pd", "Pd", "Pd", "Pd", "Pd", "Pd", "Pd", "Pd", "Pd", "Pd", "Pd", "Pd", "Pd", "Pd", "Pd", "Pd", "Pd", "Pd", "Pd", "Pd", "Pd", "Pd", "Pd", "Pd", "Pd", "Pd", "Pd", "Pd", "Pd", "Pd", "Pd", "Pd", "Pd", "Pd", "Pd", "Pd", "Pd", "Pd", "Pd", "Pd", "Pd", "Pd", "Pd", "Pd", "Pd", "Pd", "Pd", "Pd", "Pd", "Pd", "Pd", "Pd", "Pd", "Pd", "Pd", "Pd", "Pd", "Pd", "Pd", "Pd", "Pd", "Pd", "Pd", "Pd", "Pd", "Pd", "Pd", "Pd", "Pd", "Pd", "Pd", "Pd", "Pd", "Pd", "Pd", "Pd", "Pd", "Pd", "Pd", "Pd", "Pd", "Pd", "Pd", "Pd", "Pd", "Pd", "Pd", "Pd", "Pd", "F"], "cell": [[8.290332, -2.763444, 0.0], [2.763444, 8.290332, 0.0], [0.0, 0.0, 20.149965]], "positions": [[8.543449, 2.933455, 16.321623], [3.098264, 2.861406, 16.318252], [2.948522, 5.60346, 16.30308], [0.282927, 0.027092, 16.301075], [8.559944, 0.118372, 16.069591], [9.937822, 4.235203, 18.264767], [4.423158, 4.264629, 18.199904], [7.196994, 1.45349, 18.202882], [1.611884, 1.483439, 18.206438], [1.631289, 4.20562, 18.205829], [0.261698, 0.094163, 0.00406], [8.543576, 0.078823, 0.009416], [8.543635, 2.832404, 0.014597], [3.01504, 2.852404, 0.004758], [3.033388, 5.606054, 0.002765], [1.603031, 1.474227, 1.952947], [1.632924, 4.196171, 1.951104], [9.940879, 4.220617, 1.915567], [4.400389, 4.25449, 1.967786], [7.183831, 1.418273, 1.96682], [3.052305, 2.848682, 3.864266], [2.937839, 5.588807, 3.901834], [5.764225, 2.761762, 3.852082], [8.57315, 0.070465, 4.097546], [8.565749, 2.824351, 3.836361], [8.260725, 2.070339, 13.965265], [2.182433, 3.290142, 13.987614], [9.952668, 4.316437, 14.22243], [6.706265, -0.123573, 13.972587], [0.621541, 1.063485, 13.992125], [1.965719, 5.207307, 12.08457], [4.165639, 3.484921, 12.09113], [6.350026, 1.871729, 12.082881], [8.598414, 0.183494, 12.029997], [8.056773, 4.075518, 12.094672], [6.653953, -0.080097, 10.146363], [0.554462, 1.00317, 10.135467], [8.331102, 2.157247, 10.160669], [2.254467, 3.225665, 10.157893], [9.943941, 4.374374, 10.134593], [8.615775, 0.179476, 8.273164], [2.50328, 1.254833, 8.180127], [1.965835, 5.196819, 8.228393], [4.121347, 3.4897, 8.24136], [6.440919, 1.892111, 8.234058], [2.216798, 3.179044, 6.268138], [9.949583, 4.359443, 6.009975], [6.797609, 0.086841, 6.26604], [0.512436, 1.107295, 6.249644], [8.485703, 2.040834, 6.287932], [3.022485, 0.171832, 16.327651], [8.624668, 5.621342, 16.321457], [5.712644, 0.073475, 16.301361], [5.806325, 2.789252, 16.302192], [5.794834, 5.644473, 16.07604], [4.416239, 1.471539, 18.268061], [7.184148, -1.264004, 18.19729], [4.437362, 6.983332, 18.203627], [7.138473, 4.241149, 18.21041], [4.399502, -1.325762, 18.212358], [5.792085, 2.852826, 0.016955], [5.7889, 5.604927, 0.016738], [3.025255, 0.074931, 0.010796], [8.543647, 5.602532, 0.017297], [5.801511, 0.066872, 0.012381], [7.134754, 4.217629, 1.981194], [4.414558, -1.341787, 1.96005], [4.408994, 1.464209, 1.90684], [7.185067, -1.302629, 1.992117], [4.413771, 6.982716, 1.946174], [8.626243, 5.559348, 3.879763], [5.747337, 0.036723, 3.897348], [0.304497, 0.008536, 3.913021], [5.689868, 5.684061, 4.03648], [3.025493, 0.134958, 3.795758], [2.720716, -0.693151, 13.975572], [7.699698, 6.066534, 14.000254], [4.43062, 1.549737, 14.218723], [3.939532, 5.396514, 13.975204], [6.152883, 3.82812, 13.994797], [4.723459, -0.327438, 12.084789], [6.909248, -2.041498, 12.097329], [3.572838, 7.39198, 12.086108], [5.824319, 5.724384, 12.031458], [2.539518, 1.286163, 12.092556], [3.895614, 5.472929, 10.123607], [6.105494, 3.817296, 10.111395], [2.775496, -0.632771, 10.121177], [7.748236, 6.017751, 10.109222], [4.452675, 1.584287, 10.144417], [5.864623, 5.746551, 8.093419], [8.069686, 4.099894, 8.144642], [4.718038, -0.255937, 8.202104], [6.837204, -1.993892, 8.103956], [3.523214, 7.39845, 8.179983], [7.644097, 6.657182, 6.013129], [4.209863, 1.265679, 5.931178], [3.844641, 5.360268, 6.280148], [7.117887, 4.18321, 5.671424], [2.433206, -0.692221, 6.150354], [5.362511, 3.123159, 6.341164]]}, "relaxed_by_dft_angstrom": {"symbols": ["Pd", "Pd", "Pd", "Pd", "Pd", "Pd", "Pd", "Pd", "Pd", "Pd", "Pd", "Pd", "Pd", "Pd", "Pd", "Pd", "Pd", "Pd", "Pd", "Pd", "Pd", "Pd", "Pd", "Pd", "Pd", "Pd", "Pd", "Pd", "Pd", "Pd", "Pd", "Pd", "Pd", "Pd", "Pd", "Pd", "Pd", "Pd", "Pd", "Pd", "Pd", "Pd", "Pd", "Pd", "Pd", "Pd", "Pd", "Pd", "Pd", "Pd", "Pd", "Pd", "Pd", "Pd", "Pd", "Pd", "Pd", "Pd", "Pd", "Pd", "Pd", "Pd", "Pd", "Pd", "Pd", "Pd", "Pd", "Pd", "Pd", "Pd", "Pd", "Pd", "Pd", "Pd", "Pd", "Pd", "Pd", "Pd", "Pd", "Pd", "Pd", "Pd", "Pd", "Pd", "Pd", "Pd", "Pd", "Pd", "Pd", "Pd", "Pd", "Pd", "Pd", "Pd", "Pd", "Pd", "Pd", "Pd", "Pd", "Pd", "F"], "cell": [[8.290332, -2.763444, 0.0], [2.763444, 8.290332, 0.0], [0.0, 0.0, 20.149965]], "positions": [[8.54561, 2.93175, 16.322601], [3.0975, 2.863256, 16.317485], [2.949608, 5.603437, 16.30435], [0.281382, 0.02714, 16.301851], [8.561103, 0.121917, 16.069539], [9.936912, 4.235097, 18.264314], [4.424094, 4.265968, 18.199061], [7.194792, 1.452087, 18.203974], [1.610884, 1.486398, 18.204442], [1.629429, 4.206792, 18.206153], [0.264142, 0.093019, 0.003607], [8.543067, 0.07709, 0.009025], [8.540795, 2.830815, 0.017985], [3.014538, 2.854666, 0.005196], [3.032129, 5.60541, -0.00174], [1.600958, 1.474112, 1.955336], [1.633607, 4.195489, 1.951559], [9.946576, 4.219813, 1.913636], [4.398395, 4.256608, 1.965013], [7.179647, 1.412854, 1.966816], [3.045799, 2.844792, 3.861135], [2.940223, 5.584762, 3.910962], [5.761697, 2.776101, 3.850053], [8.57365, 0.073055, 4.100253], [8.565871, 2.818364, 3.816348], [8.254921, 2.067844, 13.965889], [2.179709, 3.290254, 13.987543], [9.948066, 4.312777, 14.223457], [6.702275, -0.125699, 13.974574], [0.618182, 1.061121, 13.994605], [1.958551, 5.210869, 12.085076], [4.163218, 3.485585, 12.091942], [6.347406, 1.869218, 12.086906], [8.596439, 0.180456, 12.031771], [8.051947, 4.077012, 12.094972], [6.652464, -0.082026, 10.140664], [0.553693, 1.004446, 10.13127], [8.324263, 2.15453, 10.161038], [2.248027, 3.227366, 10.165273], [9.938516, 4.376414, 10.132041], [8.61618, 0.179724, 8.268922], [2.511121, 1.266887, 8.179302], [1.965176, 5.198105, 8.230096], [4.120961, 3.501518, 8.260458], [6.434153, 1.899052, 8.228493], [2.232218, 3.183712, 6.273003], [9.96652, 4.341427, 6.013543], [6.796985, 0.098768, 6.266679], [0.515971, 1.106134, 6.250576], [8.501515, 2.047005, 6.278865], [3.023197, 0.174324, 16.328142], [8.620864, 5.618695, 16.322533], [5.712355, 0.073438, 16.304386], [5.808586, 2.79082, 16.302363], [5.79566, 5.649079, 16.077675], [4.414852, 1.474006, 18.267713], [7.184745, -1.265374, 18.19535], [4.438304, 6.986073, 18.202368], [7.138857, 4.240612, 18.21216], [4.400324, -1.323477, 18.213789], [5.790779, 2.851696, 0.016912], [5.789522, 5.609565, 0.015276], [3.024056, 0.081241, 0.011628], [8.547178, 5.603159, 0.017209], [5.800989, 0.063803, 0.015098], [7.13515, 4.220839, 1.974672], [4.415077, -1.339621, 1.958596], [4.405606, 1.466337, 1.910928], [7.18573, -1.307239, 2.000056], [4.412777, 6.980419, 1.946644], [8.616795, 5.547261, 3.87738], [5.750191, 0.039664, 3.889617], [0.300703, 0.007877, 3.914985], [5.689405, 5.679087, 4.027388], [3.02395, 0.117917, 3.791955], [2.720712, -0.695409, 13.977048], [7.697545, 6.065564, 14.000526], [4.429392, 1.545989, 14.220408], [3.933334, 5.402835, 13.972395], [6.144978, 3.830686, 13.993478], [4.722495, -0.327922, 12.084725], [6.90609, -2.041448, 12.096977], [3.5679, 7.395026, 12.085331], [5.823031, 5.728783, 12.031001], [2.537835, 1.284787, 12.097751], [3.890908, 5.477289, 10.131893], [6.110286, 3.819313, 10.115509], [2.774335, -0.629242, 10.118847], [7.746924, 6.023636, 10.104091], [4.452016, 1.581536, 10.14944], [5.865707, 5.736567, 8.095449], [8.072495, 4.095486, 8.139719], [4.716739, -0.255208, 8.19623], [6.838308, -1.998554, 8.091158], [3.529349, 7.39797, 8.180882], [7.655726, 6.654366, 6.006188], [4.209226, 1.273776, 5.919134], [3.87055, 5.359142, 6.283761], [7.105903, 4.178759, 5.669975], [2.448061, -0.687867, 6.157745], [5.380918, 3.100717, 6.363506]]}}, {"cell": "Σ5(100) twist boundary with one F", "site": "interstitial, with like sites only 2.77 Å apart, 8 neighbours at 2.20–2.63 Å and the next at 3.10", "energy_from_the_grain_eV": -0.333, "k_mesh": [4, 4, 2], "energy_eV": -699373.3022838315, "stress_GPa": [[0.9039, -0.0057, -0.0872], [-0.0057, 0.8887, 0.0291], [-0.0872, 0.0291, -1.2566]], "total_site_moment_bohr_magnetons": 0.0, "start_made_by": "relaxation in the learned potential PET-OMat", "start_angstrom": {"symbols": ["Pd", "Pd", "Pd", "Pd", "Pd", "Pd", "Pd", "Pd", "Pd", "Pd", "Pd", "Pd", "Pd", "Pd", "Pd", "Pd", "Pd", "Pd", "Pd", "Pd", "Pd", "Pd", "Pd", "Pd", "Pd", "Pd", "Pd", "Pd", "Pd", "Pd", "Pd", "Pd", "Pd", "Pd", "Pd", "Pd", "Pd", "Pd", "Pd", "Pd", "Pd", "Pd", "Pd", "Pd", "Pd", "Pd", "Pd", "Pd", "Pd", "Pd", "Pd", "Pd", "Pd", "Pd", "Pd", "Pd", "Pd", "Pd", "Pd", "Pd", "Pd", "Pd", "Pd", "Pd", "Pd", "Pd", "Pd", "Pd", "Pd", "Pd", "Pd", "Pd", "Pd", "Pd", "Pd", "Pd", "Pd", "Pd", "Pd", "Pd", "Pd", "Pd", "Pd", "Pd", "Pd", "Pd", "Pd", "Pd", "Pd", "Pd", "Pd", "Pd", "Pd", "Pd", "Pd", "Pd", "Pd", "Pd", "Pd", "Pd", "F"], "cell": [[8.290332, -2.763444, 0.0], [2.763444, 8.290332, 0.0], [0.0, 0.0, 20.149965]], "positions": [[8.530322, 2.990429, 16.281965], [3.091645, 2.928659, 16.285036], [2.94488, 5.66709, 16.282043], [0.261818, 0.081779, 16.283795], [8.547061, 0.153856, 16.041132], [9.925452, 4.296083, 18.234146], [4.414295, 4.327111, 18.17712], [7.189284, 1.523032, 18.180109], [1.60133, 1.550647, 18.175455], [1.620367, 4.267238, 18.176051], [0.252902, 0.164699, -0.023833], [8.534442, 0.154908, -0.008683], [8.54327, 2.901416, -0.016044], [3.005507, 2.92019, -0.017987], [3.031932, 5.673915, -0.025032], [1.605366, 1.540293, 1.926804], [1.624354, 4.270472, 1.938983], [9.942408, 4.295916, 1.872348], [4.403024, 4.355811, 1.915828], [7.181442, 1.523402, 1.969892], [3.073832, 2.941342, 3.855509], [2.996898, 5.674243, 3.853029], [5.704359, 3.036721, 3.755994], [8.648789, 0.070855, 4.052301], [8.631222, 2.998465, 3.851986], [8.229718, 2.03228, 13.949696], [2.149512, 3.242703, 13.950075], [9.935763, 4.295746, 14.195063], [6.676408, -0.178635, 13.954007], [0.601414, 1.031714, 13.953711], [1.930464, 5.155055, 12.057993], [4.129683, 3.430799, 12.059061], [6.318356, 1.813341, 12.055004], [8.556814, 0.151319, 11.994125], [8.03463, 4.0092, 12.056716], [6.618145, -0.127437, 10.087424], [0.549075, 0.970918, 10.108231], [8.28292, 2.09292, 10.089518], [2.213341, 3.184244, 10.103134], [9.939181, 4.305182, 10.110223], [8.565444, 0.137168, 8.184417], [2.505517, 1.240243, 8.158341], [1.956701, 5.171252, 8.169318], [4.128434, 3.435778, 8.146163], [6.324853, 1.808931, 8.115254], [2.171372, 3.242162, 6.229637], [9.98883, 4.357645, 5.989525], [6.683851, -0.351648, 6.258465], [0.665148, 1.009783, 6.201026], [8.414511, 2.133336, 6.329152], [3.00353, 0.231008, 16.281401], [8.617048, 5.69273, 16.284792], [5.707659, 0.144281, 16.281105], [5.791559, 2.845, 16.285415], [5.784802, 5.679399, 16.040048], [4.401305, 1.536488, 18.240988], [7.171412, -1.193759, 18.176663], [4.429863, 7.05072, 18.170316], [7.133781, 4.309483, 18.178396], [4.387759, -1.253204, 18.173927], [5.785381, 2.925434, -0.004371], [5.787729, 5.688999, -0.025077], [3.008923, 0.150968, -0.023085], [8.539658, 5.686348, -0.023644], [5.784986, 0.150282, -0.002278], [7.168284, 4.314148, 1.92271], [4.360388, -1.268672, 1.933123], [4.385911, 1.530346, 1.900729], [7.164314, -1.20619, 1.952313], [4.422891, 7.068585, 1.933811], [8.598771, 5.646425, 3.861621], [5.597896, 0.010336, 3.826681], [0.240043, 0.07302, 3.85219], [5.779488, 5.760759, 4.095621], [2.939384, 0.251704, 3.88412], [2.705247, -0.732698, 13.951317], [7.677964, 6.005757, 13.950319], [4.41063, 1.532666, 14.19398], [3.909984, 5.345389, 13.953068], [6.125964, 3.791882, 13.953147], [4.70258, -0.370814, 12.058449], [6.893835, -2.088563, 12.061186], [3.552175, 7.343283, 12.064796], [5.793254, 5.673483, 12.000966], [2.514958, 1.246105, 12.059657], [3.844436, 5.403081, 10.110179], [6.062198, 3.72844, 10.101191], [2.762131, -0.671711, 10.108979], [7.736047, 5.954218, 10.10879], [4.421356, 1.525937, 10.09383], [5.779588, 5.683522, 8.212799], [8.009827, 4.033634, 8.162436], [4.7008, -0.385018, 8.132833], [6.906452, -2.11736, 8.152022], [3.568471, 7.353391, 8.151335], [7.664802, 5.957747, 6.223524], [4.279447, 1.527302, 6.032846], [3.872662, 5.382322, 6.232117], [6.050066, 3.858851, 6.23316], [2.717412, -0.75277, 6.232955], [6.72348, 1.577165, 5.042573]]}, "relaxed_by_dft_angstrom": {"symbols": ["Pd", "Pd", "Pd", "Pd", "Pd", "Pd", "Pd", "Pd", "Pd", "Pd", "Pd", "Pd", "Pd", "Pd", "Pd", "Pd", "Pd", "Pd", "Pd", "Pd", "Pd", "Pd", "Pd", "Pd", "Pd", "Pd", "Pd", "Pd", "Pd", "Pd", "Pd", "Pd", "Pd", "Pd", "Pd", "Pd", "Pd", "Pd", "Pd", "Pd", "Pd", "Pd", "Pd", "Pd", "Pd", "Pd", "Pd", "Pd", "Pd", "Pd", "Pd", "Pd", "Pd", "Pd", "Pd", "Pd", "Pd", "Pd", "Pd", "Pd", "Pd", "Pd", "Pd", "Pd", "Pd", "Pd", "Pd", "Pd", "Pd", "Pd", "Pd", "Pd", "Pd", "Pd", "Pd", "Pd", "Pd", "Pd", "Pd", "Pd", "Pd", "Pd", "Pd", "Pd", "Pd", "Pd", "Pd", "Pd", "Pd", "Pd", "Pd", "Pd", "Pd", "Pd", "Pd", "Pd", "Pd", "Pd", "Pd", "Pd", "F"], "cell": [[8.290332, -2.763444, 0.0], [2.763444, 8.290332, 0.0], [0.0, 0.0, 20.149965]], "positions": [[8.532903, 2.989007, 16.283089], [3.091909, 2.928925, 16.28568], [2.947772, 5.665113, 16.282601], [0.261437, 0.07987, 16.282065], [8.547266, 0.154106, 16.041709], [9.92767, 4.29378, 18.23434], [4.416196, 4.328351, 18.179739], [7.188116, 1.523091, 18.181712], [1.599332, 1.549965, 18.174201], [1.620101, 4.266196, 18.177153], [0.250912, 0.161335, -0.023931], [8.529909, 0.152073, -0.008142], [8.541546, 2.89996, -0.014173], [3.002049, 2.922814, -0.017602], [3.031476, 5.671792, -0.021367], [1.598389, 1.539771, 1.92683], [1.617674, 4.270331, 1.940518], [9.940941, 4.293858, 1.876189], [4.400111, 4.357785, 1.919812], [7.172557, 1.521685, 1.972211], [3.058746, 2.936282, 3.851806], [2.987131, 5.67473, 3.856015], [5.695504, 3.042147, 3.747442], [8.637003, 0.077521, 4.059503], [8.61576, 2.991483, 3.85287], [8.230653, 2.034319, 13.947971], [2.149461, 3.243074, 13.949431], [9.935034, 4.297091, 14.193346], [6.675565, -0.176757, 13.953095], [0.600398, 1.033426, 13.953964], [1.929687, 5.157187, 12.055372], [4.129269, 3.429806, 12.057958], [6.319327, 1.812687, 12.053399], [8.559023, 0.151691, 11.993621], [8.033253, 4.01159, 12.05521], [6.621518, -0.131427, 10.087171], [0.553902, 0.96924, 10.109386], [8.284625, 2.094179, 10.086852], [2.217682, 3.18427, 10.102749], [9.939951, 4.308238, 10.107824], [8.576263, 0.132084, 8.188622], [2.510785, 1.235639, 8.158317], [1.960215, 5.171084, 8.165334], [4.133692, 3.431658, 8.144629], [6.330931, 1.802227, 8.112935], [2.180406, 3.229062, 6.23334], [9.991302, 4.355281, 5.991301], [6.682759, -0.331185, 6.257737], [0.661429, 1.007574, 6.202021], [8.424851, 2.132365, 6.337704], [3.00537, 0.231769, 16.281147], [8.617933, 5.690632, 16.284301], [5.709459, 0.145278, 16.282017], [5.792034, 2.847192, 16.287141], [5.786193, 5.680038, 16.041765], [4.399762, 1.538111, 18.241491], [7.170421, -1.195165, 18.175508], [4.43023, 7.050245, 18.169154], [7.136317, 4.310568, 18.179902], [4.386996, -1.252189, 18.172879], [5.784773, 2.927463, -0.001706], [5.788948, 5.691906, -0.022677], [3.004056, 0.152522, -0.024239], [8.54035, 5.686793, -0.022446], [5.779894, 0.149115, -0.002024], [7.167801, 4.321109, 1.922781], [4.359179, -1.263168, 1.937074], [4.374206, 1.53277, 1.896524], [7.160257, -1.210388, 1.953175], [4.420965, 7.068001, 1.939342], [8.592765, 5.648473, 3.860517], [5.611047, 0.026052, 3.827409], [0.234378, 0.080383, 3.852431], [5.776092, 5.760352, 4.093845], [2.941035, 0.247705, 3.883126], [2.704406, -0.734453, 13.953046], [7.675998, 6.00461, 13.95081], [4.410616, 1.532989, 14.193403], [3.906483, 5.345542, 13.952511], [6.123047, 3.792292, 13.952023], [4.702529, -0.372534, 12.059603], [6.895055, -2.088208, 12.062232], [3.551596, 7.343123, 12.065957], [5.790097, 5.672971, 12.000771], [2.516146, 1.24436, 12.06091], [3.843527, 5.401108, 10.106514], [6.062704, 3.726241, 10.099319], [2.761704, -0.675596, 10.109077], [7.735761, 5.95499, 10.107592], [4.423282, 1.520949, 10.093289], [5.779528, 5.680996, 8.208958], [8.014389, 4.038912, 8.162366], [4.701527, -0.390811, 8.131971], [6.910721, -2.113682, 8.148072], [3.569662, 7.351768, 8.145804], [7.670837, 5.955782, 6.224629], [4.292875, 1.525564, 6.025644], [3.880767, 5.376852, 6.229132], [6.058248, 3.843987, 6.232277], [2.726361, -0.750278, 6.232716], [6.732101, 1.603029, 5.042573]]}}], "run_times": ["r²SCAN equation of state in the DFT code (1 atoms): 6 s on 16 vCPUs (AMD EPYC).", "vibrations with the learned potential PET-OMat (108 atoms): 68 s on 16 vCPUs (Intel Xeon).", "search for sites, and vibrations, with the learned potential PET-OMat, 4 runs (88 to 108 atoms): 145 to 300 s each on 16 vCPUs (AMD EPYC).", "r²SCAN relaxation, 13 runs (88 to 108 atoms): 31 to 1,047 s each on 16 vCPUs (AMD EPYC, Intel Xeon).", "r²SCAN relaxation (108 atoms): 923 s on 60 vCPUs (AMD EPYC).", "search for the boundary's structure with the learned potential PET-OMat, 3 runs (88 to 100 atoms): 54 to 67 s each on 16 vCPUs (AMD EPYC, Intel Xeon)."]}